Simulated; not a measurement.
{"material": "Be on α-Ga₂O₃(0001)", "family": "contacts to zinc oxide and gallium oxide", "design": {"semiconductor": "alpha-Ga2O3", "face": "(0001)", "contact": "Be"}, "name": "Be on α-Ga₂O₃(0001)", "semiconductor": "alpha-Ga2O3", "semiconductor_face": "(0001)", "contact": "Be", "contact_structure": "hcp", "contact_space_group": "P6_3/mmc", "spin": "none, so any magnetic order is left out", "terminating_element": null, "segregated_element": null, "method": "Periodic cells of alternating semiconductor and contact, each with two interfaces and its own orientation of the contact, which takes the strain. The learned potential PET-MAD chose each cell's endings and arrangement. Our DFT code then relaxed all but the semiconductor's middle in r²SCAN (PAW, 480 eV). A barrier joins r²SCAN's Fermi level to the bulk's HSE06 band edges through the electrostatic potential in that middle, with spin–orbit coupling in the valence edge. It and the interface energy are means of the cell's two interfaces. The interface energy is against the bulk semiconductor and the strained contact, whose strain energy is the learned potential's, at the chemical potentials given, which are in the middle of any range that is left free, and against the pure element for any added atoms. That with no reservoir has each cell at the potentials that favour it least, of those that the two crystals allow. A relaxation has settled once its forces are under 0.12 eV/Å and the next step promises under 0.03 eV, or once they are under 0.35 eV/Å and two steps have gained under 0.03 eV.", "check_against_measurements": {"summary": "This method failed its comparison with measurements on such contacts. Against published electron barriers of 28 contacts on ZnO and β-Ga₂O₃, it was 0.57 eV off (root mean square), and 0.28 eV too low on average. The difference between two contacts was 0.75 eV off, which is worse than the 0.25 eV of predicting none, as it makes barriers vary with the metal far more than measured ones do. Compounds and interface energies are unchecked. That comparison came before the search was made to favour stoichiometric faces, and a rerun of most of its cases was still worse than predicting none. The calculated gaps of ZnO and β-Ga₂O₃ are only 2.50 and 4.19 eV, against a measured 3.35 (as quoted in Allen's thesis, University of Canterbury, 2008) and 4.88 (as quoted by Mock et al., Physical Review B 96, 245205, 2017), so hole barriers are probably too low. So these values are this method's, and aren't known to be a real contact's.", "properties": {}}, "notes": ["every interface is clean and at 0 K; the search lets the outer 3 to 4 Å of each crystal mix, which for a reactive metal can take up most or all of the contact, as that may be only 11 Å thick", "the search is short and can miss the lowest arrangement, and the barriers have no image lowering or band bending", "the k-mesh is shifted to leave out the zone's centre, so states at a band's very edge aren't sampled; a negative barrier means that the Fermi level lies in the band, and its size is rough", "VASP supplied the band edges' small steps from the k-mesh to the true extrema, and the spin–orbit shift", "in choosing the cells, any more or less O than a stoichiometric face has was priced at whichever end of the semiconductor's range of chemical potentials favours it least"], "caution": "Some of these results are doubtful; see the notes after them.", "electron_barrier_eV": -0.19, "hole_barrier_eV": 4.81, "hse06_band_gap_eV": 4.62, "interface_energy_J_per_m2": -4.23, "interface_energy_with_no_reservoir_J_per_m2": -1.17, "values_are": "means over the cells", "cells_without_a_result": 0, "barrier_standard_error_eV": 0.17, "barrier_standard_error_is": "from the difference between a cell's two interfaces", "chemical_potentials_against_the_elements_eV": {"Ga": -2.59, "O": -1.72, "Be": 0.0}, "cells": [{"contact_face": "(0001)", "contact_strains_percent": [5.8, 5.8], "area_angstrom2": 64.5, "formula": "Be98Ga58O101", "electron_barrier_eV": -0.4, "hole_barrier_eV": 5.03, "interface_energy_J_per_m2": -4.05, "rough_electron_barriers_at_the_semiconductors_upper_and_lower_faces_from_the_field_in_its_middle_eV": [-0.14, -0.67], "k_mesh": [4, 4, 1], "largest_force_eV_per_angstrom": 0.093, "relaxation_settled": true, "thickest_mixed_layer_angstrom": 4.6, "contact_atoms": 98, "contact_atoms_over_3.6_angstrom_from_the_semiconductors": 43, "structure_from_the_learned_potential": {"lattice_angstrom": [[0.0, 8.633, 0.0], [-7.476, -4.317, 0.0], [-2.322, 0.23, 37.882]], "species": ["Be", "Be", "Be", "Be", "Be", "Be", "Be", "Be", "Be", "Be", "Be", "Be", "Be", "O", "Be", "Be", "Be", "Be", "Be", "Be", "Be", "O", "Be", "O", "O", "Be", "O", "O", "O", "O", "O", "O", "Ga", "Ga", "Ga", "Ga", "Ga", "O", "O", "O", "O", "O", "O", "O", "O", "Be", "O", "Ga", "Ga", "Ga", "Ga", "Ga", "Ga", "O", "O", "O", "O", "O", "O", "O", "O", "O", "Ga", "Ga", "Ga", "Ga", "Ga", "Ga", "O", "O", "O", "O", "O", "O", "O", "O", "O", "Ga", "Ga", "Ga", "Ga", "Ga", "Ga", "O", "O", "O", "O", "O", "O", "O", "O", "O", "Ga", "Ga", "Ga", "Ga", "Ga", "Ga", "O", "O", "O", "O", "O", "O", "O", "O", "O", "Ga", "Ga", "Ga", "Ga", "Ga", "Ga", "O", "O", "O", "O", "O", "O", "O", "O", "O", "Ga", "Ga", "Ga", "Ga", "Ga", "Ga", "O", "O", "O", "O", "O", "O", "O", "O", "O", "Ga", "Ga", "Ga", "Ga", "Ga", "Ga", "O", "O", "O", "O", "O", "O", "O", "O", "O", "Ga", "Ga", "Ga", "Ga", "Ga", "Ga", "O", "Be", "O", "O", "O", "O", "O", "O", "O", "O", "Ga", "Ga", "Ga", "Ga", "Ga", "O", "O", "O", "O", "O", "Be", "O", "O", "O", "O", "Be", "Be", "Be", "Be", "Be", "Be", "Be", "Be", "Be", "O", "Be", "Be", "Be", "Be", "Be", "Be", "Be", "Be", "Be", "Be", "Be", "Be", "Be", "Be", "Be", "Be", "Be", "Be", "Be", "Be", "Be", "Be", "Be", "Be", "Be", "Be", "Be", "Be", "Be", "Be", "Be", "Be", "Be", "Be", "Be", "Be", "Be", "Be", "Be", "Be", "Be", "Be", "Be", "Be", "Be", "Be", "Be", "Be", "Be", "Be", "Be", "Be", "Be", "Be", "Be", "Be", "Be", "Be", "Be", "Be", "Be", "Be", "Be", "Be"], "cartesian_positions_angstrom": [[-0.312, 5.463, -14.571], [-5.529, 0.459, -14.568], [-3.246, -0.143, -14.522], [-2.641, 6.223, -14.534], [-7.362, -1.131, -14.474], [-0.872, 7.722, -14.47], [-6.062, 2.633, -14.436], [-4.399, 4.339, -14.435], [-5.023, -1.692, -14.458], [-3.82, 2.14, -14.392], [-2.075, 3.988, -14.427], [-1.502, 1.466, -14.381], [-6.745, -3.521, -14.265], [-5.253, 5.544, -13.613], [-6.855, 0.206, -12.885], [-1.451, 6.043, -12.863], [-1.882, -0.045, -12.818], [-4.078, 5.82, -12.545], [-0.452, 2.279, -12.284], [-4.913, 2.907, -11.832], [-4.865, 0.009, -11.562], [-4.014, 4.4, -11.559], [-2.388, 4.294, -11.436], [-4.213, 1.485, -11.444], [-4.199, -1.548, -11.438], [-7.422, 4.305, -11.357], [-6.456, 3.076, -11.375], [-6.476, 0.097, -11.39], [-1.587, 5.713, -11.329], [-1.603, -0.043, -11.307], [-1.563, 2.924, -11.258], [-6.895, -2.824, -11.23], [-7.228, 1.594, -10.39], [-2.671, 1.504, -10.353], [-5.046, 5.676, -10.285], [-2.483, 7.16, -10.034], [-0.063, 2.856, -9.759], [-3.315, 0.056, -9.184], [-0.744, 7.109, -9.14], [-3.434, 5.751, -9.119], [-5.782, -1.579, -9.046], [-0.713, 4.47, -9.044], [-1.067, 1.442, -8.986], [-3.382, 2.812, -9.008], [-5.704, 4.351, -8.975], [-4.979, 2.902, -8.96], [-5.857, 1.559, -8.965], [-4.956, -0.012, -8.163], [-2.486, 4.362, -8.152], [-0.042, -0.018, -8.132], [-7.463, 1.42, -7.553], [-2.467, 1.473, -7.505], [-5.011, -2.881, -7.49], [-4.212, -1.312, -6.806], [-1.534, -0.018, -6.79], [-6.715, 3.002, -6.783], [-1.736, 5.651, -6.807], [-4.212, 1.321, -6.792], [-6.476, -0.017, -6.79], [-1.72, 3.048, -6.78], [-6.758, -3.0, -6.782], [-4.015, 4.31, -6.777], [0.004, 2.89, -5.89], [-2.492, -1.443, -5.901], [-4.987, 2.873, -5.862], [-4.982, -0.005, -5.3], [-7.485, -4.317, -5.286], [-2.489, 4.318, -5.294], [-3.244, -0.123, -4.533], [-0.771, 1.573, -4.532], [-3.466, 2.872, -4.526], [-5.74, 4.195, -4.526], [-3.259, 5.885, -4.536], [-5.957, -1.452, -4.533], [-0.746, 4.199, -4.53], [-5.746, 1.565, -4.529], [-0.978, 7.184, -4.527], [-2.492, 1.439, -3.657], [-4.984, -2.878, -3.657], [0.0, 5.755, -3.657], [0.0, 2.878, -3.064], [-2.492, -1.439, -3.064], [-4.984, 2.878, -3.064], [-6.72, 0.128, -2.24], [-1.736, 2.75, -2.24], [-6.498, -2.878, -2.24], [-1.736, 0.128, -2.24], [-4.228, -1.567, -2.24], [-1.513, 5.755, -2.24], [-4.228, 4.445, -2.24], [-6.72, 2.75, -2.24], [-4.005, 1.439, -2.24], [-4.984, 0.0, -1.417], [-7.476, -4.316, -1.417], [-2.492, 4.316, -1.417], [-2.492, 1.439, -0.823], [-4.984, 5.755, -0.823], [-7.476, 1.439, -0.823], [-0.757, 1.311, 0.0], [-5.741, -1.311, 0.0], [-0.979, 4.316, 0.0], [-3.249, 5.627, 0.0], [-0.757, 7.322, 0.0], [-3.471, 0.0, 0.0], [-5.741, 1.311, 0.0], [-3.249, 3.006, 0.0], [-5.963, 4.316, 0.0], [0.0, 2.878, 0.823], [-2.492, -1.439, 0.823], [-4.984, 2.878, 0.823], [-4.984, 0.0, 1.417], [-7.476, -4.316, 1.417], [-2.492, 4.316, 1.417], [-4.228, 1.567, 2.24], [-6.72, -0.128, 2.24], [-4.005, -1.439, 2.24], [-6.72, -2.75, 2.24], [-1.736, -0.128, 2.24], [-6.498, 2.878, 2.24], [-1.736, 5.884, 2.24], [-4.228, 4.188, 2.24], [-1.513, 2.878, 2.24], [-2.492, 1.439, 3.064], [-4.984, -2.878, 3.064], [0.0, 5.755, 3.064], [0.0, 2.878, 3.657], [-2.492, -1.439, 3.657], [-4.984, 2.878, 3.657], [-5.745, -1.569, 4.527], [-3.241, 0.12, 4.524], [-5.958, 1.443, 4.515], [-0.762, 7.067, 4.513], [-5.732, 4.443, 4.527], [-0.972, 1.449, 4.524], [-3.26, 2.748, 4.523], [-0.756, 4.439, 4.516], [-3.47, 5.764, 4.528], [-4.982, -0.002, 5.298], [-7.473, -4.316, 5.29], [-2.496, 4.317, 5.296], [-2.491, 1.438, 5.891], [-4.981, -2.871, 5.906], [-0.001, 5.752, 5.855], [-6.723, 3.007, 6.752], [-6.494, -0.003, 6.76], [-1.732, 5.629, 6.768], [-1.766, 3.006, 6.774], [-4.209, 1.285, 6.776], [-1.499, 0.029, 6.779], [-4.021, 4.323, 6.798], [-6.704, -2.985, 6.8], [-4.213, -1.327, 6.807], [-4.984, 2.852, 7.511], [-0.029, 2.893, 7.523], [-2.462, -1.422, 7.545], [-7.466, -4.276, 8.136], [-2.527, 4.307, 8.147], [-4.948, -0.028, 8.152], [-5.871, 1.546, 8.921], [-0.004, 5.762, 8.892], [-0.701, 4.311, 8.932], [-0.896, 7.103, 8.941], [-3.484, 2.836, 9.053], [-0.754, 1.618, 9.062], [-3.207, -0.136, 9.087], [-5.768, 4.22, 9.085], [-3.26, 5.843, 9.118], [-5.882, -1.425, 9.132], [-2.475, 1.445, 9.914], [-4.973, 5.741, 10.004], [-5.144, 2.79, 10.303], [-7.424, -1.24, 10.338], [-2.365, 7.09, 10.371], [-1.559, 0.055, 11.254], [-4.082, 4.319, 11.269], [-4.181, 1.379, 11.277], [-1.674, 2.956, 11.279], [-6.611, -2.952, 11.295], [-7.422, 4.268, 11.275], [-6.766, 2.864, 11.319], [-1.55, 5.659, 11.339], [-6.582, 0.129, 11.358], [-4.157, -1.392, 11.443], [-2.439, 4.382, 11.377], [-5.029, -0.008, 11.437], [-7.452, 1.443, 11.619], [-2.032, 0.139, 12.744], [-4.453, 4.191, 12.768], [-6.338, -2.74, 12.809], [-3.954, 1.712, 12.818], [-1.603, 2.644, 12.822], [-3.938, -1.642, 13.027], [-2.392, -1.302, 13.432], [-1.321, 6.16, 14.24], [-2.962, 4.068, 14.374], [-6.55, 1.192, 14.434], [-0.304, 1.401, 14.451], [-2.588, 1.745, 14.461], [-5.927, -1.221, 14.453], [-7.01, 3.454, 14.475], [-5.209, 5.145, 14.463], [-0.72, 3.806, 14.472], [-4.431, 0.465, 14.53], [-4.828, 2.737, 14.492], [-1.892, -0.444, 14.723], [-6.096, 2.396, 16.275], [-6.658, 4.749, 16.252], [-0.935, 7.28, 16.297], [-2.674, 5.719, 16.202], [-4.369, 4.087, 16.256], [-7.281, -1.595, 16.262], [-1.517, 1.009, 16.296], [-3.328, -0.567, 16.334], [-4.964, -2.222, 16.281], [-0.418, 5.032, 16.262], [-2.077, 3.322, 16.26], [-3.857, 1.723, 16.291], [-5.605, 0.054, 16.269], [-4.784, 2.738, 18.062], [-5.356, 5.045, 18.054], [-7.093, 3.378, 18.049], [-1.337, 6.002, 18.046], [-3.048, 4.373, 18.041], [-5.948, -1.265, 18.057], [-0.181, 1.388, 18.048], [-1.919, -0.284, 18.074], [-3.638, -1.939, 18.02], [-6.518, 1.057, 18.051], [-0.766, 3.694, 18.056], [-2.496, 2.035, 18.05], [-4.236, 0.406, 18.076], [-6.124, 2.382, 19.841], [-6.707, 4.7, 19.812], [-0.95, 7.358, 19.837], [-2.682, 5.698, 19.813], [-4.421, 4.046, 19.843], [-7.281, -1.608, 19.821], [-1.541, 1.043, 19.841], [-3.244, -0.602, 19.843], [-4.982, -2.258, 19.831], [-0.372, 5.024, 19.819], [-2.123, 3.362, 19.832], [-3.833, 1.723, 19.852], [-5.545, 0.065, 19.842], [-4.781, 2.732, 21.691], [-5.414, 5.057, 21.613], [-7.081, 3.38, 21.611], [-1.328, 6.019, 21.571], [-3.097, 4.373, 21.598], [-5.982, -1.256, 21.625], [-0.189, 1.374, 21.534], [-1.846, -0.282, 21.696], [-3.626, -1.938, 21.586], [-6.51, 1.081, 21.622], [-0.802, 3.671, 21.587], [-2.467, 2.012, 21.662], [-4.183, 0.381, 21.623]]}, "structure_relaxed_in_r2scan": {"lattice_angstrom": [[0.0, 8.633, 0.0], [-7.476, -4.317, 0.0], [-2.31, 0.236, 37.776]], "species": ["Be", "Be", "Be", "Be", "Be", "Be", "Be", "Be", "Be", "Be", "Be", "Be", "Be", "O", "Be", "Be", "Be", "Be", "Be", "Be", "Be", "O", "Be", "O", "O", "Be", "O", "O", "O", "O", "O", "O", "Ga", "Ga", "Ga", "Ga", "Ga", "O", "O", "O", "O", "O", "O", "O", "O", "Be", "O", "Ga", "Ga", "Ga", "Ga", "Ga", "Ga", "O", "O", "O", "O", "O", "O", "O", "O", "O", "Ga", "Ga", "Ga", "Ga", "Ga", "Ga", "O", "O", "O", "O", "O", "O", "O", "O", "O", "Ga", "Ga", "Ga", "Ga", "Ga", "Ga", "O", "O", "O", "O", "O", "O", "O", "O", "O", "Ga", "Ga", "Ga", "Ga", "Ga", "Ga", "O", "O", "O", "O", "O", "O", "O", "O", "O", "Ga", "Ga", "Ga", "Ga", "Ga", "Ga", "O", "O", "O", "O", "O", "O", "O", "O", "O", "Ga", "Ga", "Ga", "Ga", "Ga", "Ga", "O", "O", "O", "O", "O", "O", "O", "O", "O", "Ga", "Ga", "Ga", "Ga", "Ga", "Ga", "O", "O", "O", "O", "O", "O", "O", "O", "O", "Ga", "Ga", "Ga", "Ga", "Ga", "Ga", "O", "Be", "O", "O", "O", "O", "O", "O", "O", "O", "Ga", "Ga", "Ga", "Ga", "Ga", "O", "O", "O", "O", "O", "Be", "O", "O", "O", "O", "Be", "Be", "Be", "Be", "Be", "Be", "Be", "Be", "Be", "O", "Be", "Be", "Be", "Be", "Be", "Be", "Be", "Be", "Be", "Be", "Be", "Be", "Be", "Be", "Be", "Be", "Be", "Be", "Be", "Be", "Be", "Be", "Be", "Be", "Be", "Be", "Be", "Be", "Be", "Be", "Be", "Be", "Be", "Be", "Be", "Be", "Be", "Be", "Be", "Be", "Be", "Be", "Be", "Be", "Be", "Be", "Be", "Be", "Be", "Be", "Be", "Be", "Be", "Be", "Be", "Be", "Be", "Be", "Be", "Be", "Be", "Be", "Be", "Be"], "cartesian_positions_angstrom": [[-0.295, 5.456, -14.517], [-5.542, 0.458, -14.485], [-3.286, -0.161, -14.45], [-2.622, 6.262, -14.489], [-7.395, -1.162, -14.446], [-0.848, 7.683, -14.402], [-6.042, 2.632, -14.402], [-4.418, 4.33, -14.394], [-5.067, -1.714, -14.428], [-3.838, 2.117, -14.309], [-2.04, 3.998, -14.354], [-1.52, 1.445, -14.315], [-6.739, -3.525, -14.223], [-5.234, 5.538, -13.573], [-6.924, 0.056, -12.833], [-1.465, 6.054, -12.83], [-1.842, -0.036, -12.794], [-4.034, 5.858, -12.552], [-0.499, 2.256, -12.393], [-4.913, 2.901, -11.893], [-4.877, 0.01, -11.615], [-4.011, 4.42, -11.515], [-2.384, 4.307, -11.476], [-4.234, 1.485, -11.398], [-4.188, -1.545, -11.389], [-7.426, 4.318, -11.422], [-6.447, 3.089, -11.344], [-6.497, 0.072, -11.317], [-1.575, 5.733, -11.277], [-1.623, -0.058, -11.245], [-1.565, 2.926, -11.242], [-6.889, -2.825, -11.208], [-7.22, 1.616, -10.403], [-2.658, 1.5, -10.38], [-5.056, 5.664, -10.314], [-2.484, 7.162, -10.025], [-0.047, 2.878, -9.834], [-3.286, 0.08, -9.117], [-0.737, 7.09, -9.082], [-3.448, 5.761, -9.068], [-5.781, -1.588, -9.018], [-0.712, 4.454, -9.003], [-1.045, 1.464, -8.966], [-3.384, 2.801, -8.979], [-5.691, 4.348, -8.951], [-4.977, 2.901, -8.983], [-5.859, 1.566, -8.937], [-4.965, -0.015, -8.181], [-2.474, 4.351, -8.171], [-0.036, 0.001, -8.153], [-7.471, 1.432, -7.575], [-2.476, 1.46, -7.546], [-4.992, -2.876, -7.525], [-4.22, -1.307, -6.774], [-1.523, -0.007, -6.764], [-6.722, 3.006, -6.749], [-1.735, 5.64, -6.773], [-4.211, 1.317, -6.76], [-6.478, -0.002, -6.765], [-1.736, 3.032, -6.751], [-6.736, -3.006, -6.757], [-4.01, 4.32, -6.745], [0.002, 2.888, -5.91], [-2.491, -1.44, -5.912], [-4.986, 2.875, -5.873], [-4.983, -0.001, -5.32], [-7.48, -4.316, -5.308], [-2.49, 4.318, -5.315], [-3.248, -0.128, -4.504], [-0.762, 1.571, -4.503], [-3.471, 2.878, -4.495], [-5.743, 4.19, -4.495], [-3.252, 5.886, -4.506], [-5.961, -1.443, -4.506], [-0.751, 4.193, -4.504], [-5.74, 1.566, -4.5], [-0.98, 7.191, -4.5], [-2.492, 1.439, -3.657], [-4.984, -2.878, -3.657], [0.0, 5.755, -3.657], [0.0, 2.878, -3.064], [-2.492, -1.439, -3.064], [-4.984, 2.878, -3.064], [-6.72, 0.128, -2.24], [-1.736, 2.75, -2.24], [-6.498, -2.878, -2.24], [-1.736, 0.128, -2.24], [-4.228, -1.567, -2.24], [-1.513, 5.755, -2.24], [-4.228, 4.445, -2.24], [-6.72, 2.75, -2.24], [-4.005, 1.439, -2.24], [-4.984, 0.0, -1.417], [-7.476, -4.316, -1.417], [-2.492, 4.316, -1.417], [-2.492, 1.439, -0.823], [-4.984, 5.755, -0.823], [-7.476, 1.439, -0.823], [-0.757, 1.311, 0.0], [-5.741, -1.311, 0.0], [-0.979, 4.316, 0.0], [-3.249, 5.627, 0.0], [-0.757, 7.322, 0.0], [-3.471, 0.0, 0.0], [-5.741, 1.311, 0.0], [-3.249, 3.006, 0.0], [-5.963, 4.316, 0.0], [0.0, 2.878, 0.823], [-2.492, -1.439, 0.823], [-4.984, 2.878, 0.823], [-4.984, 0.0, 1.417], [-7.476, -4.316, 1.417], [-2.492, 4.316, 1.417], [-4.228, 1.567, 2.24], [-6.72, -0.128, 2.24], [-4.005, -1.439, 2.24], [-6.72, -2.75, 2.24], [-1.736, -0.128, 2.24], [-6.498, 2.878, 2.24], [-1.736, 5.884, 2.24], [-4.228, 4.188, 2.24], [-1.513, 2.878, 2.24], [-2.492, 1.439, 3.064], [-4.984, -2.878, 3.064], [0.0, 5.755, 3.064], [0.0, 2.878, 3.657], [-2.492, -1.439, 3.657], [-4.984, 2.878, 3.657], [-5.741, -1.568, 4.503], [-3.247, 0.126, 4.501], [-5.962, 1.436, 4.489], [-0.758, 7.068, 4.488], [-5.738, 4.448, 4.499], [-0.978, 1.443, 4.499], [-3.254, 2.751, 4.501], [-0.761, 4.445, 4.49], [-3.474, 5.76, 4.502], [-4.984, 0.0, 5.326], [-7.475, -4.316, 5.315], [-2.496, 4.32, 5.325], [-2.493, 1.442, 5.914], [-4.986, -2.869, 5.922], [-0.004, 5.753, 5.872], [-6.717, 3.012, 6.72], [-6.5, -0.01, 6.736], [-1.744, 5.636, 6.739], [-1.753, 3.014, 6.752], [-4.226, 1.297, 6.752], [-1.508, 0.015, 6.755], [-4.013, 4.324, 6.767], [-6.72, -2.99, 6.768], [-4.224, -1.313, 6.782], [-4.987, 2.869, 7.543], [-0.022, 2.889, 7.568], [-2.479, -1.426, 7.58], [-7.48, -4.275, 8.162], [-2.527, 4.31, 8.184], [-4.959, -0.017, 8.188], [-5.887, 1.556, 8.902], [-0.016, 5.768, 8.953], [-0.704, 4.316, 8.919], [-0.911, 7.102, 8.916], [-3.493, 2.839, 9.006], [-0.772, 1.615, 9.029], [-3.215, -0.123, 9.05], [-5.76, 4.216, 9.034], [-3.27, 5.872, 9.07], [-5.924, -1.433, 9.089], [-2.492, 1.461, 9.94], [-4.98, 5.75, 10.023], [-5.172, 2.807, 10.33], [-7.427, -1.234, 10.39], [-2.392, 7.088, 10.41], [-1.604, 0.072, 11.237], [-4.128, 4.319, 11.227], [-4.182, 1.406, 11.247], [-1.694, 2.934, 11.256], [-6.626, -2.939, 11.274], [-7.47, 4.285, 11.369], [-6.813, 2.877, 11.28], [-1.565, 5.652, 11.31], [-6.583, 0.156, 11.342], [-4.168, -1.409, 11.395], [-2.465, 4.381, 11.546], [-5.029, 0.009, 11.572], [-7.479, 1.456, 11.694], [-2.118, 0.179, 12.753], [-4.459, 4.213, 12.762], [-6.301, -2.832, 12.815], [-3.922, 1.739, 12.804], [-1.682, 2.654, 12.824], [-3.964, -1.628, 13.042], [-2.402, -1.284, 13.417], [-1.258, 6.181, 14.224], [-2.948, 4.016, 14.253], [-6.572, 1.189, 14.404], [-0.336, 1.389, 14.393], [-2.586, 1.685, 14.456], [-5.941, -1.229, 14.415], [-6.996, 3.456, 14.412], [-5.193, 5.129, 14.439], [-0.722, 3.816, 14.426], [-4.471, 0.455, 14.421], [-4.854, 2.729, 14.457], [-1.772, -0.441, 14.67], [-6.082, 2.386, 16.23], [-6.642, 4.75, 16.217], [-0.91, 7.254, 16.249], [-2.646, 5.695, 16.165], [-4.365, 4.06, 16.213], [-7.282, -1.608, 16.224], [-1.492, 1.004, 16.253], [-3.305, -0.565, 16.272], [-4.93, -2.235, 16.235], [-0.427, 5.02, 16.227], [-2.091, 3.31, 16.201], [-3.891, 1.702, 16.245], [-5.585, 0.037, 16.207], [-4.777, 2.726, 18.026], [-5.328, 5.033, 18.007], [-7.072, 3.361, 18.0], [-1.326, 5.992, 18.017], [-3.036, 4.366, 17.992], [-5.922, -1.268, 18.008], [-0.156, 1.392, 18.005], [-1.903, -0.305, 18.03], [-3.614, -1.935, 17.985], [-6.49, 1.035, 17.996], [-0.752, 3.69, 18.002], [-2.487, 2.018, 18.0], [-4.222, 0.385, 18.027], [-6.11, 2.362, 19.804], [-6.681, 4.69, 19.762], [-0.956, 7.358, 19.795], [-2.672, 5.701, 19.766], [-4.41, 4.043, 19.807], [-7.272, -1.598, 19.771], [-1.538, 1.04, 19.789], [-3.25, -0.608, 19.799], [-4.971, -2.256, 19.787], [-0.352, 5.023, 19.778], [-2.11, 3.368, 19.783], [-3.831, 1.713, 19.812], [-5.538, 0.06, 19.791], [-4.777, 2.75, 21.652], [-5.404, 5.066, 21.579], [-7.066, 3.388, 21.527], [-1.305, 6.014, 21.524], [-3.078, 4.387, 21.556], [-5.969, -1.252, 21.576], [-0.169, 1.359, 21.474], [-1.817, -0.296, 21.646], [-3.592, -1.946, 21.539], [-6.502, 1.09, 21.586], [-0.787, 3.67, 21.531], [-2.445, 2.001, 21.618], [-4.178, 0.361, 21.6]]}}, {"contact_face": "(10-11)", "contact_strains_percent": [6.2, -5.7], "area_angstrom2": 64.5, "formula": "Be109Ga52O92", "electron_barrier_eV": -0.38, "hole_barrier_eV": 5.0, "interface_energy_J_per_m2": -4.11, "rough_electron_barriers_at_the_semiconductors_upper_and_lower_faces_from_the_field_in_its_middle_eV": [-0.26, -0.49], "k_mesh": [4, 4, 1], "largest_force_eV_per_angstrom": 0.072, "relaxation_settled": true, "thickest_mixed_layer_angstrom": 2.6, "contact_atoms": 109, "contact_atoms_over_3.6_angstrom_from_the_semiconductors": 52, "structure_from_the_learned_potential": {"lattice_angstrom": [[0.0, 8.633, 0.0], [-7.476, -4.317, 0.0], [1.087, 3.166, 35.244]], "species": ["Be", "Be", "Be", "Be", "Be", "Be", "Be", "Be", "Be", "Be", "Be", "Be", "Be", "O", "O", "Be", "Be", "Be", "Be", "Be", "Be", "Be", "Be", "Be", "Be", "Be", "O", "Be", "O", "O", "O", "O", "O", "O", "O", "O", "Ga", "Ga", "Ga", "Ga", "Ga", "Ga", "O", "O", "O", "O", "O", "O", "O", "O", "O", "Ga", "Ga", "Ga", "Ga", "Ga", "Ga", "O", "O", "O", "O", "O", "O", "O", "O", "O", "Ga", "Ga", "Ga", "Ga", "Ga", "Ga", "O", "O", "O", "O", "O", "O", "O", "O", "O", "Ga", "Ga", "Ga", "Ga", "Ga", "Ga", "O", "O", "O", "O", "O", "O", "O", "O", "O", "Ga", "Ga", "Ga", "Ga", "Ga", "Ga", "O", "O", "O", "O", "O", "O", "O", "O", "O", "Ga", "Ga", "Ga", "Ga", "Ga", "Ga", "O", "O", "O", "O", "O", "O", "O", "O", "O", "Ga", "Ga", "Ga", "Ga", "Ga", "Ga", "O", "O", "O", "O", "O", "O", "O", "O", "O", "Ga", "Ga", "Ga", "Ga", "Ga", "Ga", "O", "Be", "O", "O", "O", "O", "O", "O", "O", "O", "Ga", "Ga", "Ga", "Ga", "Be", "Be", "O", "O", "Be", "O", "O", "O", "O", "O", "O", "O", "Be", "Be", "Be", "Be", "Be", "Be", "Be", "Be", "Be", "Be", "Be", "Be", "Be", "Be", "Be", "Be", "Be", "Be", "Be", "Be", "Be", "Be", "Be", "Be", "Be", "Be", "Be", "Be", "Be", "Be", "Be", "Be", "Be", "Be", "Be", "Be", "Be", "Be", "Be", "Be", "Be", "Be", "Be", "Be", "Be", "Be", "Be", "Be", "Be", "Be", "Be", "Be", "Be", "Be", "Be", "Be", "Be", "Be", "Be", "Be", "Be", "Be", "Be", "Be", "Be", "Be", "Be", "Be", "Be", "Be", "Be", "Be", "Be", "Be", "Be", "Be", "Be", "Be", "Be", "Be"], "cartesian_positions_angstrom": [[-1.295, -0.133, -12.416], [-6.713, 4.114, -12.397], [-3.461, -0.583, -12.44], [-4.472, 4.018, -12.39], [-5.643, -0.267, -12.432], [-5.812, -2.515, -12.33], [-2.27, 4.053, -12.222], [-7.197, 1.381, -12.165], [-2.206, 1.764, -12.131], [-4.334, 1.42, -12.114], [-1.85, 6.314, -12.099], [-0.126, 3.162, -11.983], [-5.641, 2.764, -11.458], [-2.857, -1.372, -11.018], [-5.013, -2.73, -10.923], [-0.664, 1.266, -10.736], [-3.513, 2.865, -10.707], [-0.149, 7.191, -10.698], [-0.902, 4.727, -10.596], [-3.488, 5.768, -10.608], [-2.974, 0.37, -10.584], [-5.914, 1.047, -10.527], [-5.778, -1.423, -10.515], [-5.695, 4.543, -10.476], [-2.422, -1.409, -9.273], [-0.065, 2.921, -9.09], [-0.794, 7.208, -9.161], [-5.03, 2.827, -9.093], [-0.766, 1.494, -9.104], [-3.416, 2.849, -9.06], [-0.808, 4.339, -9.046], [-3.191, 0.044, -9.028], [-3.266, 5.835, -9.023], [-5.814, 1.418, -8.949], [-5.941, -1.396, -8.963], [-5.71, 4.295, -8.909], [-2.515, 4.321, -8.096], [-0.006, -0.001, -8.075], [-4.946, -0.015, -8.012], [-2.492, 1.439, -7.731], [0.013, 5.742, -7.668], [-4.979, 5.738, -7.64], [-1.706, 2.966, -6.866], [-1.527, 0.012, -6.821], [-6.717, 2.97, -6.787], [-4.21, -1.352, -6.802], [-1.698, 5.644, -6.8], [-4.178, 1.324, -6.775], [-6.698, -2.995, -6.774], [-3.996, 4.327, -6.764], [-6.513, 0.015, -6.738], [-0.007, 2.876, -5.89], [-2.472, -1.435, -5.905], [-4.975, 2.869, -5.886], [-4.991, 0.0, -5.248], [-7.467, -4.314, -5.285], [-2.498, 4.33, -5.284], [-3.24, -0.127, -4.535], [-0.766, 1.57, -4.535], [-3.458, 2.872, -4.532], [-5.729, 4.189, -4.529], [-3.253, 5.899, -4.53], [-5.962, -1.449, -4.517], [-0.761, 4.189, -4.532], [-5.742, 1.577, -4.516], [-0.972, 7.192, -4.534], [-2.492, 1.439, -3.657], [-4.984, -2.878, -3.657], [0.0, 5.755, -3.657], [0.0, 2.878, -3.064], [-2.492, -1.439, -3.064], [-4.984, 2.878, -3.064], [-6.72, 0.128, -2.24], [-1.736, 2.75, -2.24], [-6.498, -2.878, -2.24], [-1.736, 0.128, -2.24], [-4.228, -1.567, -2.24], [-1.513, 5.755, -2.24], [-4.228, 4.445, -2.24], [-6.72, 2.75, -2.24], [-4.005, 1.439, -2.24], [-4.984, 0.0, -1.417], [-7.476, -4.316, -1.417], [-2.492, 4.316, -1.417], [-2.492, 1.439, -0.823], [-4.984, 5.755, -0.823], [-7.476, 1.439, -0.823], [-0.757, 1.311, 0.0], [-5.741, -1.311, 0.0], [-0.979, 4.316, 0.0], [-3.249, 5.627, 0.0], [-0.757, 7.322, 0.0], [-3.471, 0.0, 0.0], [-5.741, 1.311, 0.0], [-3.249, 3.006, 0.0], [-5.963, 4.316, 0.0], [0.0, 2.878, 0.823], [-2.492, -1.439, 0.823], [-4.984, 2.878, 0.823], [-4.984, 0.0, 1.417], [-7.476, -4.316, 1.417], [-2.492, 4.316, 1.417], [-4.228, 1.567, 2.24], [-6.72, -0.128, 2.24], [-4.005, -1.439, 2.24], [-6.72, -2.75, 2.24], [-1.736, -0.128, 2.24], [-6.498, 2.878, 2.24], [-1.736, 5.884, 2.24], [-4.228, 4.188, 2.24], [-1.513, 2.878, 2.24], [-2.492, 1.439, 3.064], [-4.984, -2.878, 3.064], [0.0, 5.755, 3.064], [0.0, 2.878, 3.657], [-2.492, -1.439, 3.657], [-4.984, 2.878, 3.657], [-5.746, -1.594, 4.5], [-3.262, 0.125, 4.52], [-5.956, 1.45, 4.516], [-0.754, 7.075, 4.526], [-5.731, 4.426, 4.529], [-0.997, 1.456, 4.499], [-3.259, 2.757, 4.521], [-0.735, 4.448, 4.518], [-3.459, 5.748, 4.534], [-5.009, -0.022, 5.249], [-7.486, -4.289, 5.268], [-2.464, 4.311, 5.303], [-2.541, 1.453, 5.874], [-4.956, -2.936, 5.912], [0.029, 5.794, 5.91], [-6.718, -3.021, 6.709], [-6.493, -0.005, 6.722], [-1.506, 0.017, 6.732], [-4.221, -1.325, 6.74], [-1.72, 5.639, 6.768], [-1.745, 3.004, 6.76], [-4.212, 1.363, 6.858], [-4.01, 4.298, 6.871], [-6.678, 2.944, 6.876], [-7.466, -1.451, 7.462], [-2.474, 7.208, 7.513], [-4.981, 2.879, 7.84], [-4.99, -0.057, 8.042], [-7.438, 4.332, 8.09], [-2.505, 4.368, 8.141], [-0.893, 1.569, 8.93], [-2.472, 1.44, 8.906], [-3.179, 0.019, 8.927], [-6.014, -1.488, 8.959], [-0.792, 4.274, 9.0], [-0.943, 7.24, 9.038], [-3.266, 5.942, 9.062], [-5.811, 4.215, 9.075], [-3.301, 2.792, 9.143], [-5.644, 1.293, 9.237], [-7.458, 1.502, 9.831], [-5.008, 5.734, 9.877], [-0.18, 2.901, 10.221], [-2.528, -1.224, 10.311], [-5.159, 0.447, 10.69], [-3.453, 2.916, 10.755], [-4.302, -1.13, 11.108], [-6.71, 0.132, 11.168], [-7.451, -4.222, 11.163], [-6.701, -2.81, 11.216], [-3.991, 4.44, 11.317], [-1.527, 0.072, 11.325], [-1.857, 3.132, 11.348], [-1.594, 5.954, 11.341], [-6.874, 2.951, 11.436], [-4.417, 1.696, 11.535], [-2.397, 4.662, 11.677], [-5.514, 2.728, 12.166], [-0.64, 6.733, 12.357], [-4.375, -1.472, 12.682], [-6.878, 0.076, 12.693], [-6.63, -2.298, 12.773], [-1.769, 0.282, 12.844], [-1.461, 2.644, 12.827], [-4.417, 4.703, 12.885], [-4.033, 1.008, 12.948], [-6.374, 3.962, 14.045], [-4.466, 3.03, 14.188], [-5.499, -0.526, 14.273], [-3.263, -0.496, 14.324], [-0.22, 3.492, 14.29], [-2.479, 3.859, 14.337], [-1.03, 7.682, 14.369], [-3.286, 5.875, 14.378], [-2.534, 1.615, 14.408], [-0.323, 1.258, 14.403], [-5.432, -2.727, 14.392], [-6.523, 1.476, 14.431], [-1.153, 5.554, 14.472], [-4.495, 1.2, 14.922], [-6.601, -1.683, 15.956], [-5.542, 2.659, 16.03], [-1.284, 2.634, 15.951], [-0.18, 6.852, 16.067], [-3.411, 2.702, 16.05], [-2.279, 6.978, 15.994], [-4.425, -1.659, 15.952], [-6.618, 4.642, 16.177], [-5.558, 0.287, 16.349], [-1.269, 0.295, 16.192], [-0.183, 4.604, 16.244], [-3.373, 0.301, 16.346], [-2.315, 4.715, 16.247], [-4.466, 4.659, 15.998], [-0.183, 1.59, 17.676], [-6.6, 1.641, 17.744], [-2.308, 1.64, 17.71], [-1.26, 5.916, 17.734], [-4.455, 1.643, 17.692], [-3.405, 5.937, 17.723], [-5.532, -2.696, 17.694], [-0.185, 7.947, 17.956], [-6.611, -0.694, 17.96], [-2.316, -0.675, 17.97], [-1.278, 3.626, 17.95], [-4.459, -0.755, 17.992], [-3.411, 3.664, 17.977], [-5.531, 3.666, 17.942], [-1.259, 0.588, 19.426], [-0.184, 4.926, 19.443], [-3.378, 0.589, 19.402], [-2.321, 4.936, 19.45], [-5.523, 0.585, 19.417], [-4.471, 4.931, 19.468], [-6.614, -3.695, 19.441], [-1.27, 6.937, 19.707], [-0.193, 2.616, 19.657], [-3.385, -1.721, 19.74], [-2.342, 2.642, 19.653], [-5.529, -1.709, 19.71], [-4.496, 2.616, 19.65], [-6.638, 2.659, 19.675], [-2.289, -0.371, 21.296], [-1.263, 3.92, 21.165], [-4.455, -0.406, 21.132], [-3.418, 3.84, 21.124], [-6.584, -0.329, 21.203], [-5.547, 3.899, 21.096], [-0.175, 8.266, 21.244], [-2.323, 5.886, 21.464], [-1.315, 1.674, 21.247], [-4.499, 5.78, 21.575], [-3.456, 1.571, 21.306], [-6.674, -2.677, 21.468], [-5.567, 1.672, 21.301], [-0.2, 5.948, 21.382]]}, "structure_relaxed_in_r2scan": {"lattice_angstrom": [[0.0, 8.633, 0.0], [-7.476, -4.317, 0.0], [1.071, 3.217, 35.151]], "species": ["Be", "Be", "Be", "Be", "Be", "Be", "Be", "Be", "Be", "Be", "Be", "Be", "Be", "O", "O", "Be", "Be", "Be", "Be", "Be", "Be", "Be", "Be", "Be", "Be", "Be", "O", "Be", "O", "O", "O", "O", "O", "O", "O", "O", "Ga", "Ga", "Ga", "Ga", "Ga", "Ga", "O", "O", "O", "O", "O", "O", "O", "O", "O", "Ga", "Ga", "Ga", "Ga", "Ga", "Ga", "O", "O", "O", "O", "O", "O", "O", "O", "O", "Ga", "Ga", "Ga", "Ga", "Ga", "Ga", "O", "O", "O", "O", "O", "O", "O", "O", "O", "Ga", "Ga", "Ga", "Ga", "Ga", "Ga", "O", "O", "O", "O", "O", "O", "O", "O", "O", "Ga", "Ga", "Ga", "Ga", "Ga", "Ga", "O", "O", "O", "O", "O", "O", "O", "O", "O", "Ga", "Ga", "Ga", "Ga", "Ga", "Ga", "O", "O", "O", "O", "O", "O", "O", "O", "O", "Ga", "Ga", "Ga", "Ga", "Ga", "Ga", "O", "O", "O", "O", "O", "O", "O", "O", "O", "Ga", "Ga", "Ga", "Ga", "Ga", "Ga", "O", "Be", "O", "O", "O", "O", "O", "O", "O", "O", "Ga", "Ga", "Ga", "Ga", "Be", "Be", "O", "O", "Be", "O", "O", "O", "O", "O", "O", "O", "Be", "Be", "Be", "Be", "Be", "Be", "Be", "Be", "Be", "Be", "Be", "Be", "Be", "Be", "Be", "Be", "Be", "Be", "Be", "Be", "Be", "Be", "Be", "Be", "Be", "Be", "Be", "Be", "Be", "Be", "Be", "Be", "Be", "Be", "Be", "Be", "Be", "Be", "Be", "Be", "Be", "Be", "Be", "Be", "Be", "Be", "Be", "Be", "Be", "Be", "Be", "Be", "Be", "Be", "Be", "Be", "Be", "Be", "Be", "Be", "Be", "Be", "Be", "Be", "Be", "Be", "Be", "Be", "Be", "Be", "Be", "Be", "Be", "Be", "Be", "Be", "Be", "Be", "Be", "Be"], "cartesian_positions_angstrom": [[-1.274, -0.186, -12.388], [-6.722, 4.048, -12.353], [-3.447, -0.591, -12.392], [-4.464, 4.001, -12.375], [-5.62, -0.275, -12.382], [-5.894, -2.589, -12.242], [-2.287, 4.069, -12.147], [-7.153, 1.401, -12.138], [-2.204, 1.727, -12.078], [-4.333, 1.37, -12.049], [-1.823, 6.304, -12.032], [-0.13, 3.166, -11.883], [-5.598, 2.746, -11.39], [-2.88, -1.371, -10.948], [-5.003, -2.76, -10.895], [-0.587, 1.221, -10.738], [-3.52, 2.866, -10.692], [-0.158, 7.158, -10.658], [-0.899, 4.785, -10.609], [-3.491, 5.767, -10.582], [-2.991, 0.367, -10.558], [-5.947, 1.044, -10.485], [-5.8, -1.466, -10.494], [-5.722, 4.524, -10.471], [-2.431, -1.406, -9.274], [-0.083, 2.926, -9.224], [-0.795, 7.2, -9.099], [-5.051, 2.83, -9.18], [-0.781, 1.486, -9.072], [-3.418, 2.848, -9.028], [-0.816, 4.362, -9.028], [-3.186, 0.057, -8.986], [-3.291, 5.844, -8.966], [-5.826, 1.406, -8.91], [-5.934, -1.396, -8.931], [-5.73, 4.309, -8.878], [-2.516, 4.318, -8.098], [-0.008, 0.01, -8.059], [-4.94, -0.012, -8.004], [-2.482, 1.456, -7.743], [0.008, 5.74, -7.68], [-4.983, 5.747, -7.673], [-1.723, 2.978, -6.818], [-1.524, 0.026, -6.774], [-6.727, 2.97, -6.747], [-4.223, -1.345, -6.763], [-1.698, 5.642, -6.759], [-4.171, 1.32, -6.74], [-6.69, -2.997, -6.733], [-4.001, 4.339, -6.737], [-6.51, 0.024, -6.698], [-0.004, 2.879, -5.905], [-2.475, -1.432, -5.908], [-4.975, 2.874, -5.905], [-4.993, 0.004, -5.259], [-7.466, -4.313, -5.291], [-2.495, 4.329, -5.3], [-3.246, -0.131, -4.498], [-0.758, 1.57, -4.5], [-3.463, 2.881, -4.5], [-5.733, 4.185, -4.495], [-3.246, 5.893, -4.496], [-5.964, -1.44, -4.481], [-0.764, 4.185, -4.497], [-5.734, 1.576, -4.481], [-0.977, 7.201, -4.495], [-2.492, 1.439, -3.657], [-4.984, -2.878, -3.657], [0.0, 5.755, -3.657], [0.0, 2.878, -3.064], [-2.492, -1.439, -3.064], [-4.984, 2.878, -3.064], [-6.72, 0.128, -2.24], [-1.736, 2.75, -2.24], [-6.498, -2.878, -2.24], [-1.736, 0.128, -2.24], [-4.228, -1.567, -2.24], [-1.513, 5.755, -2.24], [-4.228, 4.445, -2.24], [-6.72, 2.75, -2.24], [-4.005, 1.439, -2.24], [-4.984, 0.0, -1.417], [-7.476, -4.316, -1.417], [-2.492, 4.316, -1.417], [-2.492, 1.439, -0.823], [-4.984, 5.755, -0.823], [-7.476, 1.439, -0.823], [-0.757, 1.311, 0.0], [-5.741, -1.311, 0.0], [-0.979, 4.316, 0.0], [-3.249, 5.627, 0.0], [-0.757, 7.322, 0.0], [-3.471, 0.0, 0.0], [-5.741, 1.311, 0.0], [-3.249, 3.006, 0.0], [-5.963, 4.316, 0.0], [0.0, 2.878, 0.823], [-2.492, -1.439, 0.823], [-4.984, 2.878, 0.823], [-4.984, 0.0, 1.417], [-7.476, -4.316, 1.417], [-2.492, 4.316, 1.417], [-4.228, 1.567, 2.24], [-6.72, -0.128, 2.24], [-4.005, -1.439, 2.24], [-6.72, -2.75, 2.24], [-1.736, -0.128, 2.24], [-6.498, 2.878, 2.24], [-1.736, 5.884, 2.24], [-4.228, 4.188, 2.24], [-1.513, 2.878, 2.24], [-2.492, 1.439, 3.064], [-4.984, -2.878, 3.064], [0.0, 5.755, 3.064], [0.0, 2.878, 3.657], [-2.492, -1.439, 3.657], [-4.984, 2.878, 3.657], [-5.74, -1.588, 4.478], [-3.263, 0.13, 4.496], [-5.959, 1.444, 4.493], [-0.748, 7.074, 4.503], [-5.731, 4.43, 4.51], [-0.992, 1.444, 4.476], [-3.254, 2.753, 4.499], [-0.746, 4.449, 4.492], [-3.464, 5.742, 4.513], [-5.005, -0.02, 5.268], [-7.482, -4.296, 5.295], [-2.468, 4.309, 5.326], [-2.535, 1.448, 5.885], [-4.953, -2.938, 5.933], [0.028, 5.791, 5.922], [-6.723, -3.017, 6.691], [-6.491, -0.011, 6.699], [-1.507, 0.003, 6.713], [-4.209, -1.322, 6.722], [-1.723, 5.636, 6.744], [-1.736, 3.005, 6.733], [-4.226, 1.352, 6.822], [-3.994, 4.286, 6.849], [-6.675, 2.962, 6.843], [-7.466, -1.448, 7.49], [-2.466, 7.199, 7.551], [-4.982, 2.862, 7.868], [-4.987, -0.07, 8.053], [-7.432, 4.333, 8.116], [-2.504, 4.37, 8.169], [-0.891, 1.579, 8.897], [-2.462, 1.429, 8.952], [-3.176, 0.016, 8.914], [-6.007, -1.493, 8.929], [-0.781, 4.273, 8.983], [-0.946, 7.235, 9.01], [-3.255, 5.948, 9.033], [-5.779, 4.236, 9.026], [-3.302, 2.79, 9.136], [-5.652, 1.308, 9.198], [-7.469, 1.521, 9.889], [-4.997, 5.736, 9.927], [-0.199, 2.9, 10.241], [-2.506, -1.226, 10.357], [-5.159, 0.449, 10.683], [-3.474, 2.948, 10.769], [-4.304, -1.173, 11.083], [-6.705, 0.124, 11.129], [-7.461, -4.208, 11.285], [-6.694, -2.799, 11.204], [-3.975, 4.473, 11.296], [-1.546, 0.138, 11.271], [-1.856, 3.126, 11.335], [-1.56, 5.952, 11.345], [-6.876, 2.945, 11.42], [-4.425, 1.68, 11.51], [-2.381, 4.662, 11.775], [-5.603, 2.564, 12.276], [-0.575, 6.667, 12.449], [-4.423, -1.489, 12.679], [-6.861, 0.088, 12.674], [-6.647, -2.214, 12.771], [-1.742, 0.302, 12.821], [-1.454, 2.629, 12.828], [-4.388, 4.672, 12.88], [-4.002, 1.006, 12.926], [-6.386, 3.886, 14.136], [-4.473, 3.008, 14.149], [-5.51, -0.561, 14.229], [-3.267, -0.527, 14.267], [-0.259, 3.519, 14.272], [-2.491, 3.884, 14.267], [-1.081, 7.709, 14.335], [-3.288, 5.896, 14.339], [-2.53, 1.575, 14.382], [-0.304, 1.243, 14.353], [-5.464, -2.766, 14.381], [-6.531, 1.486, 14.342], [-1.164, 5.572, 14.488], [-4.495, 1.193, 14.884], [-6.613, -1.666, 15.92], [-5.541, 2.669, 15.99], [-1.29, 2.616, 15.915], [-0.177, 6.879, 16.009], [-3.415, 2.696, 16.014], [-2.284, 6.992, 15.969], [-4.433, -1.678, 15.909], [-6.625, 4.656, 16.163], [-5.568, 0.288, 16.295], [-1.265, 0.306, 16.185], [-0.191, 4.604, 16.197], [-3.358, 0.312, 16.305], [-2.324, 4.717, 16.211], [-4.46, 4.639, 15.963], [-0.183, 1.6, 17.636], [-6.602, 1.64, 17.715], [-2.324, 1.655, 17.69], [-1.265, 5.936, 17.685], [-4.469, 1.63, 17.647], [-3.407, 5.947, 17.697], [-5.529, -2.686, 17.644], [-0.194, 7.94, 17.92], [-6.609, -0.682, 17.924], [-2.325, -0.662, 17.943], [-1.292, 3.634, 17.911], [-4.466, -0.741, 17.954], [-3.428, 3.677, 17.931], [-5.536, 3.673, 17.923], [-1.271, 0.611, 19.376], [-0.187, 4.92, 19.405], [-3.381, 0.603, 19.384], [-2.329, 4.957, 19.422], [-5.529, 0.608, 19.386], [-4.474, 4.935, 19.427], [-6.629, -3.668, 19.402], [-1.284, 6.952, 19.674], [-0.204, 2.623, 19.618], [-3.395, -1.721, 19.717], [-2.353, 2.66, 19.63], [-5.537, -1.701, 19.663], [-4.506, 2.621, 19.598], [-6.645, 2.668, 19.649], [-2.311, -0.358, 21.236], [-1.27, 3.945, 21.118], [-4.469, -0.376, 21.101], [-3.436, 3.842, 21.085], [-6.598, -0.338, 21.172], [-5.559, 3.911, 21.043], [-0.189, 8.266, 21.216], [-2.314, 5.927, 21.43], [-1.33, 1.681, 21.217], [-4.504, 5.764, 21.554], [-3.469, 1.583, 21.279], [-6.681, -2.668, 21.412], [-5.58, 1.711, 21.286], [-0.203, 5.95, 21.367]]}}, {"contact_face": "(10-11)", "contact_strains_percent": [6.2, -5.7], "area_angstrom2": 64.5, "formula": "Be103Ga58O101", "electron_barrier_eV": 0.02, "hole_barrier_eV": 4.61, "interface_energy_J_per_m2": -4.21, "rough_electron_barriers_at_the_semiconductors_upper_and_lower_faces_from_the_field_in_its_middle_eV": [0.61, -0.58], "k_mesh": [4, 4, 1], "largest_force_eV_per_angstrom": 0.075, "relaxation_settled": true, "thickest_mixed_layer_angstrom": 4.3, "contact_atoms": 103, "contact_atoms_over_3.6_angstrom_from_the_semiconductors": 50, "structure_from_the_learned_potential": {"lattice_angstrom": [[0.0, 8.633, 0.0], [-7.476, -4.317, 0.0], [-1.472, 1.331, 37.516]], "species": ["Be", "Be", "Be", "Be", "Be", "Be", "Be", "Be", "Be", "Be", "Be", "Be", "Be", "O", "Be", "Be", "Be", "Be", "Be", "Be", "Be", "Be", "O", "O", "O", "O", "Be", "O", "O", "O", "Be", "O", "O", "Ga", "Ga", "Ga", "Ga", "Ga", "O", "O", "O", "O", "O", "O", "O", "O", "O", "Be", "Ga", "Ga", "Ga", "Ga", "Ga", "Ga", "O", "O", "O", "O", "O", "O", "O", "O", "O", "Ga", "Ga", "Ga", "Ga", "Ga", "Ga", "O", "O", "O", "O", "O", "O", "O", "O", "O", "Ga", "Ga", "Ga", "Ga", "Ga", "Ga", "O", "O", "O", "O", "O", "O", "O", "O", "O", "Ga", "Ga", "Ga", "Ga", "Ga", "Ga", "O", "O", "O", "O", "O", "O", "O", "O", "O", "Ga", "Ga", "Ga", "Ga", "Ga", "Ga", "O", "O", "O", "O", "O", "O", "O", "O", "O", "Ga", "Ga", "Ga", "Ga", "Ga", "Ga", "O", "O", "O", "O", "O", "O", "O", "O", "O", "Ga", "Ga", "Ga", "Ga", "Ga", "Ga", "O", "O", "O", "O", "O", "O", "O", "O", "O", "Ga", "Ga", "Ga", "Ga", "Ga", "Ga", "O", "O", "O", "O", "O", "O", "O", "O", "O", "Ga", "Ga", "Ga", "Ga", "Ga", "Be", "O", "Be", "O", "O", "O", "O", "O", "O", "O", "Be", "O", "Be", "Be", "Be", "Be", "Be", "Be", "Be", "O", "Be", "Be", "Be", "Be", "Be", "Be", "Be", "Be", "Be", "Be", "Be", "Be", "Be", "Be", "Be", "Be", "Be", "Be", "Be", "Be", "Be", "Be", "Be", "Be", "Be", "Be", "Be", "Be", "Be", "Be", "Be", "Be", "Be", "Be", "Be", "Be", "Be", "Be", "Be", "Be", "Be", "Be", "Be", "Be", "Be", "Be", "Be", "Be", "Be", "Be", "Be", "Be", "Be", "Be", "Be", "Be", "Be", "Be", "Be", "Be", "Be", "Be", "Be", "Be", "Be", "Be", "Be", "Be", "Be"], "cartesian_positions_angstrom": [[-2.645, 5.766, -14.61], [-5.445, 2.82, -14.628], [-1.23, 4.156, -14.606], [-3.449, -0.847, -14.603], [-0.192, 2.257, -14.537], [-6.873, 4.488, -14.495], [-7.232, 1.436, -14.488], [-3.262, 3.315, -14.381], [-5.062, 0.663, -14.461], [-5.552, -1.527, -14.436], [-2.319, 1.031, -14.343], [-4.799, 4.992, -14.344], [-1.24, 7.479, -14.349], [-2.78, 2.18, -13.303], [-6.932, -0.297, -13.059], [-1.246, 5.636, -13.012], [-6.73, 2.779, -12.902], [-6.51, -2.702, -12.854], [-1.432, 2.724, -12.744], [-4.188, 1.839, -12.748], [-2.538, -1.374, -11.672], [-4.989, -0.083, -11.396], [-1.756, 5.748, -11.481], [-6.611, -0.073, -11.415], [-4.074, -1.356, -11.373], [-1.658, -0.086, -11.371], [-0.098, 0.014, -11.319], [-6.755, 2.954, -11.343], [-6.686, -2.949, -11.316], [-4.249, 1.362, -11.27], [-2.527, 4.326, -11.208], [-1.636, 2.967, -11.22], [-4.052, 4.239, -11.086], [-4.84, 5.822, -10.378], [-0.067, 5.791, -10.347], [-2.491, 1.266, -10.305], [-7.465, -1.449, -10.008], [-4.93, 2.924, -9.917], [-5.74, -1.523, -9.134], [-0.777, 4.429, -9.118], [-0.912, 1.41, -9.114], [-5.963, 1.486, -9.105], [-5.719, 4.448, -9.028], [-3.235, 2.669, -9.003], [-0.877, 7.077, -8.968], [-3.361, 5.855, -8.939], [-3.202, -0.009, -8.936], [-2.483, 7.187, -8.894], [-5.015, 0.005, -8.157], [-7.451, -4.297, -8.145], [-2.475, 4.284, -8.131], [-4.968, 5.731, -7.547], [-7.479, 1.467, -7.538], [-2.518, 1.431, -7.51], [-6.514, -0.002, -6.823], [-1.713, 2.996, -6.792], [-6.713, -2.99, -6.79], [-3.989, 4.29, -6.774], [-6.708, 3.022, -6.779], [-1.517, -0.009, -6.768], [-4.262, 1.304, -6.771], [-4.231, -1.32, -6.769], [-1.731, 5.63, -6.76], [0.01, 2.879, -5.908], [-2.498, -1.443, -5.856], [-4.988, 2.878, -5.895], [-4.985, 0.001, -5.301], [-7.476, -4.313, -5.295], [-2.489, 4.31, -5.29], [-3.247, -0.124, -4.517], [-0.764, 1.571, -4.527], [-3.467, 2.864, -4.524], [-5.733, 4.195, -4.524], [-3.254, 5.88, -4.514], [-5.961, -1.444, -4.53], [-0.746, 4.192, -4.528], [-5.754, 1.568, -4.526], [-0.976, 7.19, -4.516], [-2.492, 1.439, -3.657], [-4.984, -2.878, -3.657], [0.0, 5.755, -3.657], [0.0, 2.878, -3.064], [-2.492, -1.439, -3.064], [-4.984, 2.878, -3.064], [-6.72, 0.128, -2.24], [-1.736, 2.75, -2.24], [-6.498, -2.878, -2.24], [-1.736, 0.128, -2.24], [-4.228, -1.567, -2.24], [-1.513, 5.755, -2.24], [-4.228, 4.445, -2.24], [-6.72, 2.75, -2.24], [-4.005, 1.439, -2.24], [-4.984, 0.0, -1.417], [-7.476, -4.316, -1.417], [-2.492, 4.316, -1.417], [-2.492, 1.439, -0.823], [-4.984, 5.755, -0.823], [-7.476, 1.439, -0.823], [-0.757, 1.311, 0.0], [-5.741, -1.311, 0.0], [-0.979, 4.316, 0.0], [-3.249, 5.627, 0.0], [-0.757, 7.322, 0.0], [-3.471, 0.0, 0.0], [-5.741, 1.311, 0.0], [-3.249, 3.006, 0.0], [-5.963, 4.316, 0.0], [0.0, 2.878, 0.823], [-2.492, -1.439, 0.823], [-4.984, 2.878, 0.823], [-4.984, 0.0, 1.417], [-7.476, -4.316, 1.417], [-2.492, 4.316, 1.417], [-4.228, 1.567, 2.24], [-6.72, -0.128, 2.24], [-4.005, -1.439, 2.24], [-6.72, -2.75, 2.24], [-1.736, -0.128, 2.24], [-6.498, 2.878, 2.24], [-1.736, 5.884, 2.24], [-4.228, 4.188, 2.24], [-1.513, 2.878, 2.24], [-2.492, 1.439, 3.064], [-4.984, -2.878, 3.064], [0.0, 5.755, 3.064], [0.0, 2.878, 3.657], [-2.492, -1.439, 3.657], [-4.984, 2.878, 3.657], [-5.743, -1.573, 4.51], [-3.248, 0.121, 4.519], [-5.964, 1.449, 4.497], [-0.768, 7.07, 4.512], [-5.733, 4.444, 4.499], [-0.983, 1.438, 4.522], [-3.248, 2.747, 4.513], [-0.755, 4.444, 4.506], [-3.465, 5.764, 4.512], [-4.992, 0.007, 5.282], [-7.466, -4.322, 5.289], [-2.493, 4.32, 5.29], [-2.512, 1.444, 5.904], [-4.981, -2.902, 5.884], [0.014, 5.776, 5.894], [-6.502, 0.011, 6.725], [-6.734, -3.015, 6.739], [-1.704, 2.998, 6.774], [-4.007, 4.319, 6.764], [-6.739, 3.012, 6.763], [-4.225, 1.328, 6.771], [-1.708, 5.612, 6.771], [-4.246, -1.327, 6.778], [-1.554, -0.0, 6.802], [-7.442, -1.44, 7.485], [-2.507, 7.162, 7.511], [-4.995, 2.898, 7.685], [-4.982, 0.036, 8.099], [-2.443, 4.276, 8.116], [-0.072, 0.01, 8.115], [-6.036, -1.425, 8.927], [-5.845, 4.2, 8.975], [-5.72, 1.532, 8.98], [-3.231, 5.86, 8.962], [-3.458, 2.962, 9.024], [-0.855, 1.557, 9.098], [-0.981, 7.174, 9.094], [-3.311, -0.122, 9.106], [-0.763, 4.268, 9.161], [-5.017, 5.744, 9.506], [-7.344, 1.498, 9.805], [-2.657, 1.513, 9.887], [-0.02, 2.852, 10.355], [-2.576, 7.12, 10.342], [-5.013, 2.963, 10.753], [-4.424, -1.696, 11.111], [-7.493, -4.31, 11.162], [-6.635, -3.005, 11.245], [-1.636, -0.026, 11.255], [-6.676, 2.914, 11.239], [-4.278, 1.556, 11.228], [-1.818, 2.932, 11.313], [-4.288, 4.336, 11.291], [-6.562, -0.083, 11.421], [-2.708, 4.309, 11.362], [-1.916, 5.694, 11.515], [-4.897, -0.176, 11.535], [-5.129, 5.61, 11.878], [-2.186, -0.041, 12.678], [-7.178, -0.112, 12.848], [-1.644, 2.603, 12.841], [-6.691, 2.698, 12.786], [-3.974, 1.553, 12.775], [-3.788, -0.042, 12.891], [-1.397, 5.891, 12.962], [-7.394, -2.071, 14.278], [-6.35, 4.554, 14.266], [-3.583, -0.644, 14.33], [-1.154, 4.058, 14.357], [-5.257, 2.618, 14.361], [-0.897, 7.728, 14.352], [-7.265, 1.494, 14.449], [-1.773, 1.064, 14.485], [-4.162, 4.621, 14.5], [-3.078, 2.774, 14.514], [-5.274, -2.208, 14.584], [-6.226, -0.341, 14.748], [-4.659, -0.646, 16.115], [-5.689, 1.253, 16.05], [-1.415, 2.509, 16.007], [-6.766, 3.095, 15.937], [-2.533, 4.339, 16.017], [-0.275, 0.666, 15.959], [-3.536, 6.217, 15.883], [-6.618, -1.771, 16.325], [-0.215, 4.417, 16.27], [-3.423, 1.302, 16.132], [-1.267, 6.249, 16.108], [-4.462, 3.163, 16.245], [-2.303, -0.494, 16.143], [-5.532, 5.02, 16.273], [-6.031, -0.166, 17.731], [-7.101, 1.692, 17.711], [-2.802, 2.89, 17.738], [-0.673, 7.843, 17.682], [-3.875, 4.736, 17.707], [-1.752, 1.032, 17.716], [-4.942, -2.029, 17.748], [-0.566, 2.97, 17.997], [-1.592, 4.839, 17.952], [-4.789, 1.744, 17.972], [-2.66, 6.69, 17.894], [-5.86, 3.598, 17.952], [-3.728, -0.098, 17.977], [-6.957, -3.188, 17.976], [-7.45, 0.241, 19.45], [-1.005, 6.403, 19.425], [-4.193, 3.334, 19.462], [-2.108, -0.412, 19.448], [-5.276, 5.177, 19.429], [-3.146, 1.459, 19.48], [-6.398, -1.625, 19.465], [-1.94, 3.406, 19.737], [-2.981, 5.253, 19.68], [-6.188, 2.191, 19.653], [-4.079, -1.547, 19.698], [-7.287, 4.035, 19.655], [-5.161, 0.304, 19.69], [-0.91, 1.548, 19.712], [-1.228, 5.04, 21.368], [-2.418, 6.841, 21.203], [-5.58, 3.746, 21.181], [-3.583, -0.001, 21.167], [-6.746, -3.1, 21.181], [-4.56, 1.905, 21.152], [-0.309, 3.085, 21.286], [-3.31, 3.857, 21.47], [-4.42, 5.688, 21.355], [-0.059, 6.974, 21.284], [-5.585, -1.112, 21.445], [-1.259, 0.089, 21.42], [-6.487, 0.791, 21.301], [-2.364, 1.922, 21.528]]}, "structure_relaxed_in_r2scan": {"lattice_angstrom": [[0.0, 8.633, 0.0], [-7.476, -4.317, 0.0], [-1.412, 1.26, 37.408]], "species": ["Be", "Be", "Be", "Be", "Be", "Be", "Be", "Be", "Be", "Be", "Be", "Be", "Be", "O", "Be", "Be", "Be", "Be", "Be", "Be", "Be", "Be", "O", "O", "O", "O", "Be", "O", "O", "O", "Be", "O", "O", "Ga", "Ga", "Ga", "Ga", "Ga", "O", "O", "O", "O", "O", "O", "O", "O", "O", "Be", "Ga", "Ga", "Ga", "Ga", "Ga", "Ga", "O", "O", "O", "O", "O", "O", "O", "O", "O", "Ga", "Ga", "Ga", "Ga", "Ga", "Ga", "O", "O", "O", "O", "O", "O", "O", "O", "O", "Ga", "Ga", "Ga", "Ga", "Ga", "Ga", "O", "O", "O", "O", "O", "O", "O", "O", "O", "Ga", "Ga", "Ga", "Ga", "Ga", "Ga", "O", "O", "O", "O", "O", "O", "O", "O", "O", "Ga", "Ga", "Ga", "Ga", "Ga", "Ga", "O", "O", "O", "O", "O", "O", "O", "O", "O", "Ga", "Ga", "Ga", "Ga", "Ga", "Ga", "O", "O", "O", "O", "O", "O", "O", "O", "O", "Ga", "Ga", "Ga", "Ga", "Ga", "Ga", "O", "O", "O", "O", "O", "O", "O", "O", "O", "Ga", "Ga", "Ga", "Ga", "Ga", "Ga", "O", "O", "O", "O", "O", "O", "O", "O", "O", "Ga", "Ga", "Ga", "Ga", "Ga", "Be", "O", "Be", "O", "O", "O", "O", "O", "O", "O", "Be", "O", "Be", "Be", "Be", "Be", "Be", "Be", "Be", "O", "Be", "Be", "Be", "Be", "Be", "Be", "Be", "Be", "Be", "Be", "Be", "Be", "Be", "Be", "Be", "Be", "Be", "Be", "Be", "Be", "Be", "Be", "Be", "Be", "Be", "Be", "Be", "Be", "Be", "Be", "Be", "Be", "Be", "Be", "Be", "Be", "Be", "Be", "Be", "Be", "Be", "Be", "Be", "Be", "Be", "Be", "Be", "Be", "Be", "Be", "Be", "Be", "Be", "Be", "Be", "Be", "Be", "Be", "Be", "Be", "Be", "Be", "Be", "Be", "Be", "Be", "Be", "Be", "Be"], "cartesian_positions_angstrom": [[-2.732, 5.776, -14.494], [-5.439, 2.834, -14.587], [-1.283, 4.171, -14.55], [-3.5, -0.823, -14.561], [-0.242, 2.271, -14.508], [-6.874, 4.526, -14.448], [-7.221, 1.376, -14.446], [-3.286, 3.308, -14.294], [-5.067, 0.666, -14.385], [-5.563, -1.585, -14.355], [-2.408, 1.069, -14.322], [-4.796, 4.937, -14.24], [-1.252, 7.414, -14.307], [-2.778, 2.176, -13.233], [-6.966, -0.326, -13.024], [-1.222, 5.614, -13.0], [-6.737, 2.77, -12.904], [-6.562, -2.688, -12.844], [-1.42, 2.756, -12.741], [-4.195, 1.804, -12.758], [-2.515, -1.371, -11.745], [-4.982, -0.078, -11.49], [-1.724, 5.742, -11.445], [-6.614, -0.083, -11.353], [-4.043, -1.334, -11.325], [-1.636, -0.095, -11.325], [-0.071, 0.02, -11.397], [-6.723, 2.949, -11.314], [-6.669, -2.929, -11.26], [-4.257, 1.38, -11.225], [-2.509, 4.328, -11.245], [-1.624, 2.961, -11.179], [-4.025, 4.258, -11.038], [-4.832, 5.84, -10.409], [-0.058, 5.779, -10.361], [-2.485, 1.274, -10.332], [-7.452, -1.455, -10.005], [-4.938, 2.921, -9.948], [-5.73, -1.548, -9.074], [-0.76, 4.433, -9.067], [-0.934, 1.427, -9.052], [-5.972, 1.488, -9.06], [-5.713, 4.434, -8.993], [-3.248, 2.674, -8.972], [-0.879, 7.076, -8.932], [-3.356, 5.87, -8.902], [-3.19, 0.001, -8.907], [-2.479, 7.197, -8.926], [-5.008, 0.012, -8.176], [-7.447, -4.304, -8.161], [-2.482, 4.283, -8.149], [-4.971, 5.743, -7.575], [-7.481, 1.456, -7.558], [-2.5, 1.432, -7.538], [-6.503, 0.0, -6.786], [-1.721, 3.002, -6.758], [-6.71, -3.0, -6.759], [-3.99, 4.305, -6.749], [-6.718, 3.012, -6.746], [-1.514, 0.0, -6.728], [-4.246, 1.302, -6.747], [-4.236, -1.319, -6.731], [-1.722, 5.622, -6.721], [0.011, 2.877, -5.915], [-2.497, -1.443, -5.866], [-4.985, 2.878, -5.911], [-4.983, 0.0, -5.32], [-7.476, -4.314, -5.313], [-2.487, 4.313, -5.308], [-3.251, -0.128, -4.489], [-0.757, 1.569, -4.498], [-3.469, 2.872, -4.5], [-5.737, 4.19, -4.499], [-3.248, 5.879, -4.487], [-5.964, -1.438, -4.502], [-0.749, 4.187, -4.499], [-5.746, 1.566, -4.5], [-0.977, 7.196, -4.487], [-2.492, 1.439, -3.657], [-4.984, -2.878, -3.657], [0.0, 5.755, -3.657], [0.0, 2.878, -3.064], [-2.492, -1.439, -3.064], [-4.984, 2.878, -3.064], [-6.72, 0.128, -2.24], [-1.736, 2.75, -2.24], [-6.498, -2.878, -2.24], [-1.736, 0.128, -2.24], [-4.228, -1.567, -2.24], [-1.513, 5.755, -2.24], [-4.228, 4.445, -2.24], [-6.72, 2.75, -2.24], [-4.005, 1.439, -2.24], [-4.984, 0.0, -1.417], [-7.476, -4.316, -1.417], [-2.492, 4.316, -1.417], [-2.492, 1.439, -0.823], [-4.984, 5.755, -0.823], [-7.476, 1.439, -0.823], [-0.757, 1.311, 0.0], [-5.741, -1.311, 0.0], [-0.979, 4.316, 0.0], [-3.249, 5.627, 0.0], [-0.757, 7.322, 0.0], [-3.471, 0.0, 0.0], [-5.741, 1.311, 0.0], [-3.249, 3.006, 0.0], [-5.963, 4.316, 0.0], [0.0, 2.878, 0.823], [-2.492, -1.439, 0.823], [-4.984, 2.878, 0.823], [-4.984, 0.0, 1.417], [-7.476, -4.316, 1.417], [-2.492, 4.316, 1.417], [-4.228, 1.567, 2.24], [-6.72, -0.128, 2.24], [-4.005, -1.439, 2.24], [-6.72, -2.75, 2.24], [-1.736, -0.128, 2.24], [-6.498, 2.878, 2.24], [-1.736, 5.884, 2.24], [-4.228, 4.188, 2.24], [-1.513, 2.878, 2.24], [-2.492, 1.439, 3.064], [-4.984, -2.878, 3.064], [0.0, 5.755, 3.064], [0.0, 2.878, 3.657], [-2.492, -1.439, 3.657], [-4.984, 2.878, 3.657], [-5.734, -1.569, 4.476], [-3.249, 0.124, 4.488], [-5.963, 1.44, 4.47], [-0.762, 7.071, 4.482], [-5.737, 4.447, 4.467], [-0.984, 1.43, 4.486], [-3.244, 2.746, 4.48], [-0.762, 4.45, 4.474], [-3.466, 5.758, 4.482], [-4.986, 0.005, 5.306], [-7.464, -4.325, 5.306], [-2.497, 4.318, 5.307], [-2.51, 1.45, 5.919], [-4.982, -2.904, 5.902], [0.023, 5.77, 5.911], [-6.503, -0.017, 6.692], [-6.745, -3.002, 6.689], [-1.691, 3.016, 6.716], [-3.998, 4.311, 6.72], [-6.728, 3.013, 6.726], [-4.23, 1.313, 6.737], [-1.712, 5.625, 6.746], [-4.228, -1.326, 6.746], [-1.543, -0.004, 6.77], [-7.452, -1.45, 7.527], [-2.5, 7.172, 7.546], [-4.979, 2.889, 7.732], [-4.98, 0.007, 8.121], [-2.422, 4.296, 8.124], [-0.064, 0.013, 8.123], [-6.0, -1.457, 8.921], [-5.834, 4.22, 8.897], [-5.736, 1.506, 8.927], [-3.24, 5.86, 8.954], [-3.402, 2.934, 8.927], [-0.832, 1.584, 9.034], [-0.966, 7.165, 9.06], [-3.286, -0.124, 9.073], [-0.718, 4.267, 9.099], [-5.016, 5.691, 9.62], [-7.315, 1.501, 9.852], [-2.656, 1.536, 9.921], [0.003, 2.859, 10.354], [-2.564, 7.132, 10.347], [-5.007, 2.967, 11.098], [-4.404, -1.698, 11.124], [-7.485, -4.305, 11.23], [-6.594, -3.011, 11.201], [-1.637, 0.019, 11.206], [-6.667, 2.912, 11.265], [-4.202, 1.605, 11.255], [-1.775, 2.936, 11.268], [-4.261, 4.377, 11.296], [-6.562, -0.063, 11.405], [-2.656, 4.324, 11.419], [-1.839, 5.709, 11.447], [-4.895, -0.225, 11.626], [-5.112, 5.643, 12.006], [-2.151, 0.004, 12.684], [-7.212, -0.021, 12.85], [-1.649, 2.59, 12.823], [-6.799, 2.722, 12.852], [-3.847, 1.54, 12.836], [-3.797, -0.063, 12.89], [-1.388, 5.987, 12.937], [-7.421, -1.988, 14.272], [-6.39, 4.56, 14.213], [-3.586, -0.749, 14.278], [-1.244, 4.108, 14.326], [-5.26, 2.62, 14.313], [-0.915, 7.752, 14.308], [-7.278, 1.46, 14.452], [-1.795, 1.144, 14.428], [-4.185, 4.67, 14.48], [-3.111, 2.849, 14.481], [-5.304, -2.195, 14.545], [-6.224, -0.339, 14.733], [-4.655, -0.598, 16.075], [-5.712, 1.271, 16.01], [-1.46, 2.541, 15.985], [-6.793, 3.114, 15.891], [-2.575, 4.373, 15.997], [-0.309, 0.7, 15.912], [-3.594, 6.226, 15.89], [-6.637, -1.763, 16.298], [-0.233, 4.42, 16.218], [-3.446, 1.329, 16.072], [-1.305, 6.256, 16.069], [-4.496, 3.189, 16.202], [-2.327, -0.48, 16.098], [-5.569, 5.027, 16.242], [-6.057, -0.16, 17.684], [-7.125, 1.696, 17.674], [-2.835, 2.908, 17.692], [-0.711, 7.854, 17.631], [-3.902, 4.75, 17.666], [-1.786, 1.058, 17.669], [-4.966, -2.02, 17.706], [-0.584, 2.968, 17.975], [-1.633, 4.818, 17.931], [-4.807, 1.726, 17.926], [-2.683, 6.675, 17.869], [-5.872, 3.587, 17.912], [-3.732, -0.109, 17.943], [-6.98, -3.191, 17.929], [-7.47, 0.259, 19.41], [-1.014, 6.41, 19.362], [-4.203, 3.328, 19.418], [-2.127, -0.421, 19.402], [-5.295, 5.178, 19.39], [-3.153, 1.454, 19.423], [-6.406, -1.617, 19.427], [-1.948, 3.381, 19.687], [-2.981, 5.235, 19.67], [-6.192, 2.155, 19.619], [-4.086, -1.569, 19.652], [-7.284, 4.0, 19.621], [-5.151, 0.286, 19.657], [-0.916, 1.502, 19.67], [-1.247, 5.013, 21.308], [-2.429, 6.837, 21.199], [-5.556, 3.723, 21.113], [-3.577, -0.006, 21.128], [-6.748, -3.139, 21.137], [-4.582, 1.88, 21.105], [-0.307, 3.067, 21.212], [-3.3, 3.809, 21.432], [-4.43, 5.644, 21.326], [-0.006, 6.925, 21.235], [-5.552, -1.16, 21.408], [-1.238, 0.046, 21.37], [-6.493, 0.715, 21.275], [-2.352, 1.878, 21.484]]}}, {"contact_face": "(0001)", "contact_strains_percent": [-4.7, -4.7], "area_angstrom2": 64.5, "formula": "Be137Ga56O99", "electron_barrier_eV": 0.01, "hole_barrier_eV": 4.62, "interface_energy_J_per_m2": -4.53, "rough_electron_barriers_at_the_semiconductors_upper_and_lower_faces_from_the_field_in_its_middle_eV": [0.11, -0.09], "k_mesh": [4, 4, 1], "largest_force_eV_per_angstrom": 0.07, "relaxation_settled": true, "thickest_mixed_layer_angstrom": 0.8, "contact_atoms": 137, "contact_atoms_over_3.6_angstrom_from_the_semiconductors": 81, "structure_from_the_learned_potential": {"lattice_angstrom": [[0.0, 8.633, 0.0], [-7.476, -4.317, 0.0], [1.314, 2.938, 39.801]], "species": ["Be", "Be", "Be", "Be", "Be", "Be", "Be", "Be", "Be", "Be", "Be", "Be", "Be", "Be", "Be", "Be", "Be", "Be", "Be", "Be", "Be", "Be", "Be", "Be", "Be", "Be", "O", "O", "O", "O", "O", "O", "O", "O", "O", "Be", "Be", "Be", "Ga", "Ga", "Ga", "Ga", "O", "O", "O", "O", "O", "O", "O", "O", "O", "Ga", "Ga", "Ga", "Ga", "Ga", "Ga", "O", "O", "O", "O", "O", "O", "O", "O", "O", "Ga", "Ga", "Ga", "Ga", "Ga", "Ga", "O", "O", "O", "O", "O", "O", "O", "O", "O", "Ga", "Ga", "Ga", "Ga", "Ga", "Ga", "O", "O", "O", "O", "O", "O", "O", "O", "O", "Ga", "Ga", "Ga", "Ga", "Ga", "Ga", "O", "O", "O", "O", "O", "O", "O", "O", "O", "Ga", "Ga", "Ga", "Ga", "Ga", "Ga", "O", "O", "O", "O", "O", "O", "O", "O", "O", "Ga", "Ga", "Ga", "Ga", "Ga", "Ga", "O", "O", "O", "O", "O", "O", "O", "O", "O", "Ga", "Ga", "Ga", "Ga", "Ga", "Ga", "O", "O", "O", "O", "O", "O", "O", "O", "O", "Ga", "Ga", "Ga", "Ga", "Ga", "Ga", "O", "O", "O", "O", "O", "O", "O", "O", "O", "Ga", "Ga", "Ga", "Ga", "Be", "Be", "Be", "O", "O", "O", "O", "O", "O", "O", "O", "O", "Be", "Be", "Be", "Be", "Be", "Be", "Be", "Be", "Be", "Be", "Be", "Be", "Be", "Be", "Be", "Be", "Be", "Be", "Be", "Be", "Be", "Be", "Be", "Be", "Be", "Be", "Be", "Be", "Be", "Be", "Be", "Be", "Be", "Be", "Be", "Be", "Be", "Be", "Be", "Be", "Be", "Be", "Be", "Be", "Be", "Be", "Be", "Be", "Be", "Be", "Be", "Be", "Be", "Be", "Be", "Be", "Be", "Be", "Be", "Be", "Be", "Be", "Be", "Be", "Be", "Be", "Be", "Be", "Be", "Be", "Be", "Be", "Be", "Be", "Be", "Be", "Be", "Be", "Be", "Be", "Be", "Be", "Be", "Be", "Be", "Be", "Be", "Be", "Be", "Be", "Be", "Be", "Be", "Be", "Be", "Be", "Be", "Be", "Be", "Be", "Be", "Be", "Be", "Be", "Be"], "cartesian_positions_angstrom": [[-7.302, 3.384, -14.766], [-7.29, -3.145, -14.719], [-3.48, -0.926, -14.611], [-1.618, 2.249, -14.587], [-5.395, -2.061, -14.523], [-7.238, -1.027, -14.479], [-5.428, 2.268, -14.475], [-1.603, 6.624, -14.475], [-5.355, 0.093, -14.471], [-7.249, 1.196, -14.476], [-5.456, 4.42, -14.466], [-1.62, 0.126, -14.45], [-3.484, 1.201, -14.421], [-3.551, 3.341, -14.356], [-1.607, 4.418, -14.33], [-3.515, 5.568, -14.321], [-6.811, 2.817, -12.969], [-6.555, -2.74, -12.869], [-2.338, 3.115, -12.73], [-4.163, -1.699, -12.733], [-4.17, 4.625, -12.635], [-2.267, 5.603, -12.601], [-4.527, 2.535, -12.351], [-0.425, 3.78, -12.269], [-1.24, 7.601, -11.748], [-5.358, 0.117, -11.488], [-1.446, 2.855, -11.532], [-7.15, 3.035, -11.493], [-4.792, 3.864, -11.442], [-1.936, 0.234, -11.389], [-4.273, -0.966, -11.415], [-6.914, -2.961, -11.425], [-6.879, 0.044, -11.268], [-4.499, 1.44, -11.242], [-1.842, 6.216, -11.201], [-1.026, 1.398, -10.968], [-3.384, 0.327, -10.849], [-6.217, 4.397, -10.858], [-0.096, 5.836, -10.226], [-4.809, 2.784, -9.661], [-7.363, -1.353, -9.507], [-2.692, 6.983, -9.56], [-5.98, 4.218, -9.284], [-0.864, 1.421, -9.239], [-3.361, 0.055, -9.185], [-6.002, 1.445, -9.031], [-0.801, 4.482, -8.979], [-3.162, 2.757, -8.977], [-3.557, 5.558, -8.937], [-0.887, 7.059, -8.951], [-5.685, -1.495, -8.925], [-0.028, -0.015, -8.15], [-5.0, 0.026, -8.073], [-2.521, 4.273, -8.049], [-2.49, 1.443, -7.746], [-4.973, -2.843, -7.639], [-0.036, 5.76, -7.429], [-1.554, 0.021, -6.869], [-4.221, 1.32, -6.826], [-6.714, -3.019, -6.837], [-1.701, 2.964, -6.804], [-4.209, -1.302, -6.751], [-4.06, 4.311, -6.739], [-6.723, 3.014, -6.757], [-6.522, 0.001, -6.725], [-1.766, 5.627, -6.704], [-0.015, 2.844, -5.895], [-2.498, -1.399, -5.891], [-4.969, 2.866, -5.899], [-4.988, -0.017, -5.28], [-7.448, -4.32, -5.303], [-2.506, 4.334, -5.259], [-3.243, -0.114, -4.519], [-0.759, 1.551, -4.534], [-3.463, 2.867, -4.518], [-5.732, 4.187, -4.503], [-3.256, 5.902, -4.49], [-5.972, -1.459, -4.521], [-0.76, 4.184, -4.504], [-5.742, 1.565, -4.524], [-0.974, 7.201, -4.534], [-2.492, 1.439, -3.657], [-4.984, -2.878, -3.657], [0.0, 5.755, -3.657], [0.0, 2.878, -3.064], [-2.492, -1.439, -3.064], [-4.984, 2.878, -3.064], [-6.72, 0.128, -2.24], [-1.736, 2.75, -2.24], [-6.498, -2.878, -2.24], [-1.736, 0.128, -2.24], [-4.228, -1.567, -2.24], [-1.513, 5.755, -2.24], [-4.228, 4.445, -2.24], [-6.72, 2.75, -2.24], [-4.005, 1.439, -2.24], [-4.984, 0.0, -1.417], [-7.476, -4.316, -1.417], [-2.492, 4.316, -1.417], [-2.492, 1.439, -0.823], [-4.984, 5.755, -0.823], [-7.476, 1.439, -0.823], [-0.757, 1.311, 0.0], [-5.741, -1.311, 0.0], [-0.979, 4.316, 0.0], [-3.249, 5.627, 0.0], [-0.757, 7.322, 0.0], [-3.471, 0.0, 0.0], [-5.741, 1.311, 0.0], [-3.249, 3.006, 0.0], [-5.963, 4.316, 0.0], [0.0, 2.878, 0.823], [-2.492, -1.439, 0.823], [-4.984, 2.878, 0.823], [-4.984, 0.0, 1.417], [-7.476, -4.316, 1.417], [-2.492, 4.316, 1.417], [-4.228, 1.567, 2.24], [-6.72, -0.128, 2.24], [-4.005, -1.439, 2.24], [-6.72, -2.75, 2.24], [-1.736, -0.128, 2.24], [-6.498, 2.878, 2.24], [-1.736, 5.884, 2.24], [-4.228, 4.188, 2.24], [-1.513, 2.878, 2.24], [-2.492, 1.439, 3.064], [-4.984, -2.878, 3.064], [0.0, 5.755, 3.064], [0.0, 2.878, 3.657], [-2.492, -1.439, 3.657], [-4.984, 2.878, 3.657], [-5.726, -1.551, 4.52], [-3.25, 0.113, 4.526], [-5.979, 1.45, 4.494], [-0.77, 7.072, 4.511], [-5.701, 4.457, 4.471], [-0.981, 1.429, 4.51], [-3.258, 2.713, 4.491], [-0.778, 4.453, 4.533], [-3.445, 5.772, 4.528], [-4.993, 0.037, 5.297], [-7.425, -4.322, 5.217], [-2.533, 4.272, 5.268], [-2.508, 1.404, 5.906], [-4.93, -2.852, 5.912], [-0.032, 5.782, 5.91], [-6.72, -2.993, 6.654], [-1.725, 3.029, 6.711], [-6.697, 3.004, 6.698], [-6.517, -0.005, 6.735], [-3.974, 4.34, 6.719], [-4.226, 1.308, 6.779], [-1.585, -0.007, 6.854], [-4.209, -1.331, 6.893], [-1.662, 5.734, 6.96], [-7.475, -1.456, 7.432], [-4.978, 2.871, 7.708], [-2.508, -1.4, 7.829], [-7.456, 4.316, 7.965], [-2.462, 4.381, 8.086], [-5.036, -0.028, 8.126], [-5.822, 4.184, 8.854], [-0.79, 1.594, 8.876], [-3.434, 3.016, 8.91], [-5.732, 1.467, 8.985], [-5.978, -1.513, 9.031], [-0.753, 4.222, 9.154], [-3.329, -0.049, 9.184], [-3.231, 5.812, 9.182], [-0.812, 7.416, 9.238], [-2.545, 1.6, 9.477], [-7.397, 1.511, 9.687], [-5.085, 5.575, 9.702], [-0.035, 2.729, 10.262], [-0.439, 8.199, 10.713], [-3.282, -0.34, 10.822], [-3.129, 5.826, 10.874], [-6.865, -3.322, 11.076], [-4.156, -1.65, 11.194], [-1.84, 2.509, 11.236], [-3.956, 4.413, 11.278], [-1.822, -0.042, 11.358], [-1.756, 5.33, 11.464], [-7.252, 2.545, 11.467], [-6.683, -0.509, 11.558], [-4.264, 0.75, 11.577], [-2.465, 3.93, 11.452], [-5.134, -0.54, 11.648], [-1.8, 1.236, 12.204], [-0.917, 6.192, 12.368], [-6.547, -3.455, 12.572], [-4.508, 4.144, 12.671], [-6.361, 2.868, 12.703], [-4.406, 1.497, 12.862], [-7.108, -0.685, 12.97], [-5.942, 4.165, 14.277], [-2.206, -0.166, 14.409], [-0.365, 0.942, 14.398], [-2.216, 4.143, 14.443], [-5.956, -2.277, 14.431], [-4.056, 3.026, 14.466], [-4.066, -1.241, 14.468], [-0.319, 7.369, 14.459], [-2.228, 1.952, 14.469], [-0.308, 5.207, 14.487], [-2.195, 6.314, 14.479], [-5.896, 1.94, 14.547], [-4.065, 5.241, 14.538], [-5.889, -0.176, 14.625], [-0.362, 3.077, 14.703], [-4.033, 0.853, 14.754], [-4.689, 4.132, 16.303], [-6.554, 3.062, 16.318], [-4.685, 1.983, 16.367], [-0.947, 6.306, 16.319], [-6.56, 0.9, 16.342], [-4.689, -0.191, 16.399], [-2.826, 5.221, 16.314], [-0.965, 4.155, 16.376], [-6.566, -1.261, 16.383], [-4.7, -2.338, 16.305], [-2.814, 3.054, 16.299], [-0.955, 1.97, 16.342], [-6.56, -3.416, 16.261], [-2.798, 0.894, 16.378], [-0.942, -0.186, 16.28], [-2.822, -1.249, 16.308], [-4.066, 3.06, 18.118], [-5.937, 1.98, 18.134], [-4.064, 0.897, 18.156], [-0.33, 5.219, 18.127], [-5.939, -0.18, 18.143], [-4.063, -1.269, 18.125], [-2.205, 4.138, 18.125], [-0.333, 3.056, 18.148], [-5.934, -2.345, 18.108], [-4.065, 5.212, 18.132], [-2.198, 1.981, 18.124], [-0.327, 0.894, 18.104], [-5.934, 4.135, 18.084], [-2.192, -0.188, 18.117], [-0.327, 7.372, 18.124], [-2.196, 6.288, 18.125], [-4.691, 4.134, 19.897], [-6.561, 3.057, 19.909], [-4.689, 1.975, 19.913], [-0.953, 6.295, 19.913], [-6.561, 0.898, 19.899], [-4.688, -0.184, 19.914], [-2.82, 5.215, 19.919], [-0.952, 4.134, 19.912], [-6.559, -1.263, 19.899], [-4.689, -2.341, 19.9], [-2.82, 3.054, 19.895], [-0.95, 1.973, 19.904], [-6.559, -3.422, 19.878], [-2.819, 0.893, 19.918], [-0.953, -0.184, 19.911], [-2.819, -1.262, 19.915], [-4.066, 3.053, 21.68], [-5.936, 1.981, 21.69], [-4.064, 0.899, 21.697], [-0.334, 5.215, 21.676], [-5.937, -0.179, 21.662], [-4.066, -1.263, 21.682], [-2.203, 4.136, 21.694], [-0.339, 3.054, 21.685], [-5.935, -2.347, 21.655], [-4.063, 5.208, 21.696], [-2.201, 1.975, 21.675], [-0.332, 0.892, 21.681], [-5.933, 4.128, 21.677], [-2.197, -0.185, 21.718], [-0.328, 7.371, 21.717], [-2.201, 6.29, 21.715], [-4.692, 4.128, 23.485], [-6.567, 3.048, 23.528], [-4.687, 1.977, 23.49], [-0.968, 6.3, 23.502], [-6.57, 0.91, 23.436], [-4.686, -0.19, 23.451], [-2.814, 5.216, 23.542], [-0.958, 4.128, 23.478], [-6.576, -1.258, 23.392], [-4.68, -2.341, 23.449], [-2.822, 3.062, 23.465], [-0.935, 1.964, 23.479], [-6.561, -3.449, 23.425], [-2.816, 0.894, 23.49], [-0.956, -0.188, 23.532], [-2.824, -1.256, 23.515]]}, "structure_relaxed_in_r2scan": {"lattice_angstrom": [[0.0, 8.633, 0.0], [-7.476, -4.317, 0.0], [1.293, 2.922, 39.701]], "species": ["Be", "Be", "Be", "Be", "Be", "Be", "Be", "Be", "Be", "Be", "Be", "Be", "Be", "Be", "Be", "Be", "Be", "Be", "Be", "Be", "Be", "Be", "Be", "Be", "Be", "Be", "O", "O", "O", "O", "O", "O", "O", "O", "O", "Be", "Be", "Be", "Ga", "Ga", "Ga", "Ga", "O", "O", "O", "O", "O", "O", "O", "O", "O", "Ga", "Ga", "Ga", "Ga", "Ga", "Ga", "O", "O", "O", "O", "O", "O", "O", "O", "O", "Ga", "Ga", "Ga", "Ga", "Ga", "Ga", "O", "O", "O", "O", "O", "O", "O", "O", "O", "Ga", "Ga", "Ga", "Ga", "Ga", "Ga", "O", "O", "O", "O", "O", "O", "O", "O", "O", "Ga", "Ga", "Ga", "Ga", "Ga", "Ga", "O", "O", "O", "O", "O", "O", "O", "O", "O", "Ga", "Ga", "Ga", "Ga", "Ga", "Ga", "O", "O", "O", "O", "O", "O", "O", "O", "O", "Ga", "Ga", "Ga", "Ga", "Ga", "Ga", "O", "O", "O", "O", "O", "O", "O", "O", "O", "Ga", "Ga", "Ga", "Ga", "Ga", "Ga", "O", "O", "O", "O", "O", "O", "O", "O", "O", "Ga", "Ga", "Ga", "Ga", "Ga", "Ga", "O", "O", "O", "O", "O", "O", "O", "O", "O", "Ga", "Ga", "Ga", "Ga", "Be", "Be", "Be", "O", "O", "O", "O", "O", "O", "O", "O", "O", "Be", "Be", "Be", "Be", "Be", "Be", "Be", "Be", "Be", "Be", "Be", "Be", "Be", "Be", "Be", "Be", "Be", "Be", "Be", "Be", "Be", "Be", "Be", "Be", "Be", "Be", "Be", "Be", "Be", "Be", "Be", "Be", "Be", "Be", "Be", "Be", "Be", "Be", "Be", "Be", "Be", "Be", "Be", "Be", "Be", "Be", "Be", "Be", "Be", "Be", "Be", "Be", "Be", "Be", "Be", "Be", "Be", "Be", "Be", "Be", "Be", "Be", "Be", "Be", "Be", "Be", "Be", "Be", "Be", "Be", "Be", "Be", "Be", "Be", "Be", "Be", "Be", "Be", "Be", "Be", "Be", "Be", "Be", "Be", "Be", "Be", "Be", "Be", "Be", "Be", "Be", "Be", "Be", "Be", "Be", "Be", "Be", "Be", "Be", "Be", "Be", "Be", "Be", "Be", "Be"], "cartesian_positions_angstrom": [[-7.31, 3.39, -14.645], [-7.271, -3.147, -14.64], [-3.49, -0.903, -14.497], [-1.598, 2.263, -14.456], [-5.362, -2.045, -14.44], [-7.2, -1.022, -14.4], [-5.42, 2.266, -14.387], [-1.608, 6.628, -14.321], [-5.35, 0.113, -14.392], [-7.227, 1.191, -14.413], [-5.441, 4.422, -14.346], [-1.632, 0.143, -14.379], [-3.47, 1.215, -14.363], [-3.533, 3.353, -14.248], [-1.571, 4.423, -14.226], [-3.496, 5.568, -14.284], [-6.732, 2.793, -12.88], [-6.614, -2.691, -12.803], [-2.34, 3.211, -12.561], [-4.085, -1.825, -12.624], [-4.084, 4.584, -12.488], [-2.289, 5.494, -12.488], [-4.486, 2.534, -12.374], [-0.401, 3.79, -12.315], [-1.235, 7.592, -11.853], [-5.327, 0.123, -11.568], [-1.368, 2.863, -11.396], [-7.153, 3.062, -11.427], [-4.847, 3.842, -11.354], [-1.93, 0.203, -11.336], [-4.252, -0.98, -11.356], [-6.902, -2.941, -11.327], [-6.85, 0.048, -11.236], [-4.474, 1.432, -11.223], [-1.794, 6.228, -11.169], [-1.038, 1.364, -10.92], [-3.388, 0.328, -10.837], [-6.228, 4.401, -10.787], [-0.093, 5.857, -10.222], [-4.796, 2.783, -9.707], [-7.375, -1.337, -9.712], [-2.693, 7.0, -9.634], [-5.956, 4.253, -9.185], [-0.881, 1.431, -9.171], [-3.362, 0.061, -9.142], [-6.0, 1.476, -8.994], [-0.776, 4.48, -8.952], [-3.185, 2.776, -8.933], [-3.53, 5.597, -8.911], [-0.893, 7.055, -8.893], [-5.765, -1.492, -8.89], [-0.051, -0.006, -8.141], [-5.017, 0.014, -8.091], [-2.501, 4.287, -8.067], [-2.486, 1.442, -7.772], [-5.012, -2.865, -7.708], [-0.037, 5.764, -7.456], [-1.562, 0.032, -6.821], [-4.223, 1.304, -6.798], [-6.721, -3.032, -6.782], [-1.724, 2.975, -6.76], [-4.237, -1.316, -6.736], [-4.062, 4.322, -6.723], [-6.736, 3.005, -6.71], [-6.525, 0.022, -6.684], [-1.758, 5.622, -6.671], [-0.014, 2.848, -5.914], [-2.516, -1.406, -5.909], [-4.969, 2.865, -5.917], [-4.991, -0.014, -5.305], [-7.453, -4.32, -5.31], [-2.508, 4.326, -5.284], [-3.252, -0.121, -4.494], [-0.756, 1.554, -4.502], [-3.469, 2.87, -4.492], [-5.739, 4.184, -4.471], [-3.254, 5.894, -4.468], [-5.974, -1.451, -4.492], [-0.767, 4.181, -4.472], [-5.734, 1.564, -4.491], [-0.983, 7.207, -4.5], [-2.492, 1.439, -3.657], [-4.984, -2.878, -3.657], [0.0, 5.755, -3.657], [0.0, 2.878, -3.064], [-2.492, -1.439, -3.064], [-4.984, 2.878, -3.064], [-6.72, 0.128, -2.24], [-1.736, 2.75, -2.24], [-6.498, -2.878, -2.24], [-1.736, 0.128, -2.24], [-4.228, -1.567, -2.24], [-1.513, 5.755, -2.24], [-4.228, 4.445, -2.24], [-6.72, 2.75, -2.24], [-4.005, 1.439, -2.24], [-4.984, 0.0, -1.417], [-7.476, -4.316, -1.417], [-2.492, 4.316, -1.417], [-2.492, 1.439, -0.823], [-4.984, 5.755, -0.823], [-7.476, 1.439, -0.823], [-0.757, 1.311, 0.0], [-5.741, -1.311, 0.0], [-0.979, 4.316, 0.0], [-3.249, 5.627, 0.0], [-0.757, 7.322, 0.0], [-3.471, 0.0, 0.0], [-5.741, 1.311, 0.0], [-3.249, 3.006, 0.0], [-5.963, 4.316, 0.0], [0.0, 2.878, 0.823], [-2.492, -1.439, 0.823], [-4.984, 2.878, 0.823], [-4.984, 0.0, 1.417], [-7.476, -4.316, 1.417], [-2.492, 4.316, 1.417], [-4.228, 1.567, 2.24], [-6.72, -0.128, 2.24], [-4.005, -1.439, 2.24], [-6.72, -2.75, 2.24], [-1.736, -0.128, 2.24], [-6.498, 2.878, 2.24], [-1.736, 5.884, 2.24], [-4.228, 4.188, 2.24], [-1.513, 2.878, 2.24], [-2.492, 1.439, 3.064], [-4.984, -2.878, 3.064], [0.0, 5.755, 3.064], [0.0, 2.878, 3.657], [-2.492, -1.439, 3.657], [-4.984, 2.878, 3.657], [-5.724, -1.555, 4.493], [-3.251, 0.117, 4.503], [-5.976, 1.44, 4.472], [-0.766, 7.068, 4.486], [-5.715, 4.454, 4.451], [-0.984, 1.423, 4.48], [-3.253, 2.722, 4.47], [-0.779, 4.456, 4.502], [-3.452, 5.765, 4.503], [-4.99, 0.027, 5.321], [-7.437, -4.325, 5.239], [-2.528, 4.28, 5.296], [-2.51, 1.406, 5.927], [-4.935, -2.863, 5.932], [-0.029, 5.774, 5.925], [-6.732, -2.99, 6.633], [-1.714, 3.024, 6.681], [-6.702, 3.006, 6.679], [-6.516, -0.021, 6.704], [-3.976, 4.322, 6.706], [-4.242, 1.304, 6.749], [-1.568, -0.026, 6.815], [-4.211, -1.324, 6.855], [-1.691, 5.71, 6.905], [-7.476, -1.452, 7.47], [-4.984, 2.843, 7.748], [-2.509, -1.411, 7.837], [-7.45, 4.319, 7.978], [-2.47, 4.359, 8.107], [-5.044, -0.038, 8.155], [-5.795, 4.202, 8.817], [-0.791, 1.587, 8.862], [-3.41, 2.944, 8.876], [-5.798, 1.46, 8.952], [-5.974, -1.536, 8.996], [-0.735, 4.203, 9.091], [-3.338, -0.047, 9.13], [-3.222, 5.811, 9.14], [-0.809, 7.402, 9.214], [-2.513, 1.585, 9.608], [-7.424, 1.481, 9.799], [-5.103, 5.543, 9.806], [-0.02, 2.738, 10.27], [-0.458, 8.199, 10.688], [-3.31, -0.313, 10.78], [-3.087, 5.847, 10.831], [-6.796, -3.272, 11.038], [-4.138, -1.631, 11.151], [-1.795, 2.576, 11.245], [-3.916, 4.469, 11.243], [-1.832, 0.112, 11.222], [-1.689, 5.376, 11.387], [-7.283, 2.598, 11.478], [-6.662, -0.437, 11.502], [-4.272, 0.783, 11.496], [-2.433, 3.985, 11.536], [-5.111, -0.527, 11.706], [-1.757, 1.284, 12.277], [-0.91, 6.185, 12.45], [-6.502, -3.49, 12.554], [-4.541, 4.153, 12.628], [-6.312, 2.944, 12.665], [-4.337, 1.516, 12.809], [-7.07, -0.507, 12.946], [-5.939, 4.158, 14.296], [-2.206, -0.196, 14.359], [-0.374, 0.917, 14.345], [-2.221, 4.131, 14.393], [-5.966, -2.289, 14.392], [-4.073, 3.019, 14.41], [-4.061, -1.267, 14.407], [-0.317, 7.349, 14.428], [-2.248, 1.937, 14.409], [-0.332, 5.177, 14.467], [-2.2, 6.306, 14.429], [-5.934, 1.908, 14.49], [-4.058, 5.228, 14.487], [-5.895, -0.202, 14.591], [-0.388, 3.045, 14.614], [-4.045, 0.828, 14.697], [-4.697, 4.148, 16.27], [-6.557, 3.062, 16.299], [-4.688, 1.979, 16.32], [-0.948, 6.302, 16.289], [-6.563, 0.896, 16.31], [-4.695, -0.195, 16.359], [-2.829, 5.223, 16.271], [-0.97, 4.146, 16.318], [-6.58, -1.265, 16.333], [-4.705, -2.338, 16.27], [-2.817, 3.053, 16.245], [-0.962, 1.964, 16.29], [-6.569, -3.417, 16.239], [-2.806, 0.89, 16.331], [-0.944, -0.192, 16.241], [-2.823, -1.251, 16.276], [-4.068, 3.063, 18.081], [-5.941, 1.978, 18.102], [-4.067, 0.894, 18.124], [-0.331, 5.216, 18.09], [-5.937, -0.184, 18.112], [-4.067, -1.267, 18.088], [-2.204, 4.139, 18.078], [-0.331, 3.058, 18.106], [-5.94, -2.339, 18.078], [-4.071, 5.217, 18.101], [-2.202, 1.981, 18.077], [-0.331, 0.895, 18.066], [-5.937, 4.137, 18.051], [-2.198, -0.186, 18.084], [-0.327, 7.372, 18.096], [-2.201, 6.294, 18.104], [-4.698, 4.136, 19.878], [-6.566, 3.052, 19.894], [-4.691, 1.975, 19.885], [-0.96, 6.29, 19.896], [-6.563, 0.894, 19.873], [-4.691, -0.182, 19.886], [-2.83, 5.213, 19.889], [-0.956, 4.132, 19.878], [-6.562, -1.264, 19.868], [-4.696, -2.341, 19.876], [-2.821, 3.051, 19.86], [-0.954, 1.974, 19.87], [-6.565, -3.423, 19.851], [-2.821, 0.898, 19.888], [-0.957, -0.184, 19.879], [-2.826, -1.255, 19.891], [-4.065, 3.055, 21.675], [-5.935, 1.973, 21.671], [-4.066, 0.896, 21.667], [-0.33, 5.213, 21.65], [-5.937, -0.186, 21.63], [-4.07, -1.261, 21.662], [-2.195, 4.14, 21.662], [-0.336, 3.057, 21.657], [-5.948, -2.342, 21.628], [-4.078, 5.211, 21.685], [-2.198, 1.982, 21.647], [-0.339, 0.897, 21.666], [-5.94, 4.13, 21.65], [-2.201, -0.181, 21.686], [-0.328, 7.372, 21.709], [-2.204, 6.3, 21.715], [-4.694, 4.135, 23.482], [-6.556, 3.04, 23.509], [-4.678, 1.98, 23.476], [-0.971, 6.292, 23.507], [-6.573, 0.912, 23.415], [-4.681, -0.181, 23.428], [-2.829, 5.223, 23.514], [-0.962, 4.14, 23.462], [-6.575, -1.262, 23.377], [-4.691, -2.333, 23.433], [-2.814, 3.064, 23.445], [-0.941, 1.968, 23.47], [-6.567, -3.451, 23.408], [-2.803, 0.9, 23.465], [-0.958, -0.186, 23.498], [-2.826, -1.242, 23.499]]}}], "notes_on_the_results": {"notes": ["in cells 2, 3 and 4 one or more of the contact's atoms have at least four O neighbours, as in their oxide, which the mixed layer's thickness can miss; the barrier is that of this reacted interface", "in cells 1, 2, 3 and 4 the two interfaces together hold much more O than the semiconductor's formula gives, as the search could add and remove atoms; a real contact with less O to draw on could have another barrier", "at electron barriers under 0.27 eV the Fermi level is inside r²SCAN's own conduction band, whose electrons may hold the barrier up", "in 3 of its 4 cells the two crystals have mixed, so the interface isn't abrupt: the barrier there is that of the mixed layer found, and not of the contact's own crystal and face, and the interface energy includes the heat of that reaction, as far as this thin cell and short search let it go", "the search could add or remove atoms at the chemical potentials given, as if from a reservoir, and the interface energy includes what that gained; had the two crystals been their only source, with pure elements left over, the same cells would give −1.17 J/m², or less if those elements reacted in turn"]}, "run_times": ["structure search with the learned potential PET-MAD, 5 runs (241 to 292 atoms): 1,037 to 2,259 s each on 16 vCPUs (AMD EPYC, Intel Xeon).", "r²SCAN relaxation in our DFT code, 4 runs (253 to 292 atoms): 233 to 513 s each on 16 vCPUs (AMD EPYC, Intel Xeon).", "r²SCAN single point in our DFT code (257 atoms): 1,783 s on 16 vCPUs (Intel Xeon).", "r²SCAN single point in our DFT code, 3 runs (253 to 292 atoms): 213 to 253 s each on 16 vCPUs (AMD EPYC)."]}